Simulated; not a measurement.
{"material": "Te in Co at 800 K", "family": "solutes at the grain boundaries of liners, plugs and other chip metals", "design": {"metal": "Co", "solute": "Te", "kelvin": 800}, "subject": "A solute's segregation to high-angle grain boundaries of a metal", "method": "The DFT code: r²SCAN with PAW at 420 eV and Gaussian smearing of 0.2 eV, extrapolated to none, with spin where the host is Co, and a starting spin on solutes that may keep one. One solute lies in a crystal of 96 to 128 atoms, or at one of three high-angle boundaries in a periodic bicrystal of 80 to 112. The learned potential PET-OMat (or PET-MAD, for Ti, and for O and F in Co, Mo and W) picks up to four sites at each, and DFT relaxes them. The boundaries' widths, the harmonic vibrations and the thermal expansion come from such a potential. White and Coghlan's isotherm combines the sites. Each energy is corrected, from DFT's stress, for the strain that the cell would release if the grain could swell or the boundary widen. The boundary's stiffness is the potential's.", "check_against_measurements": {"summary": "No usable free energy of one solute was found measured in any of these metals, so the checks are on others. On fourteen pairs in Cu, Ni, Al, Pt and Nb, the change between two solutes was 0.28 eV off, against 0.46 for predicting no change, and on ten in Fe it was 0.55 against 0.35, mostly since P and S were 1.1 and 0.7 eV too strong, with nearly every large change in the right direction. The measured values were about 0.6 of ours, so the error grows with the strength. Four pairs in hcp metals were checked, which is too few for a verdict. Ca and Y in Mg (−0.37 and −0.25 eV) were near the −0.32 and −0.27 that we derived from single boundaries' profiles (Mouhib 2024, whose own value from the peak is about −0.16, and Robson 2016). Co and Cr in Zr were too strong by 1.2 and 0.5 eV, against tracer diffusion's −0.07 and 0 (Corvalán Moya 2007), and the cause is unchecked. In an as-grown Ru film, which needn't be at equilibrium, one impurity that segregates in our calculation wasn't enriched at the boundaries (Wang and co-workers). Nothing checks the deepest site or the added volume, and the clean boundaries' energies, which the reports print, failed a check against hot metals, by threefold in W and Mo.", "properties": {"free energy of segregation to the boundaries": {"bar": "unchecked", "least_change_taken_as_resolved": "0.7 eV"}}, "failed": {"a clean boundary's energy": "an error in a change of 0.60 in the logarithm, against a bar of 0.30 and 0.50 for predicting no change"}}, "limits": "Three ordered boundaries stand for a polycrystal's. The sites fill independently, so solutes neither attract nor repel one another, beyond their own images 5 to 10 Å away. Whether the solute would dissolve or precipitate isn't tested. A site is set aside if the boundary rebuilds around it and stays so without the solute. In the small cell one grain can slide about 1 Å towards a solute. Such sites are kept, and their number is rough. A solute with no preference comes out near −0.05 eV, since the sites that are counted can make several monolayers. The boundaries in Ti, hcp Co and Au include twins or other boundaries of low energy, since some that are more general rebuild in the potential. r²SCAN in the DFT code gives hcp Co a fault of −75 mJ/m², against a measured 27 (Korner 1983), and magnetises Pd, which is held nonmagnetic here. The causes are unchecked. A solute with spin starts from one state in each cell, and no lower one is sought. In test cells of non-magnetic metals, of which only Cu's had a grain boundary, other starts lowered none by more than 0.13 eV, except Co in Au (0.7 eV). At the twist boundaries of Ti and hcp Co, the k-mesh lacks some of the cell's symmetry along its long axis, which the DFT code may warn of. The effect wasn't measured.", "values": [{"property": "volume that one dissolved atom adds", "value": 9.048, "unit": "Å³"}, {"property": "free energy of segregation to the boundaries", "value": -1.029, "unit": "eV"}, {"property": "segregation energy at the deepest site that was calculated", "value": -1.197, "unit": "eV"}], "free_energy_of_segregation_eV_by_kelvin": {"400": -1.002, "500": -1.012, "600": -1.019, "700": -1.024, "800": -1.029, "900": -1.034}, "report": "Co is fcc here, with a = 3.514 Å and a bulk modulus of 210 GPa, and is ferromagnetic, with 1.95 µB an atom.\nIn the grain, Te (in place of one Co, 12 neighbours at 2.58 Å and the next at 3.53) changes the volume by +9.05 Å³, or +83% of one Co atom's. The learned potential PET-OMat relaxed that cell, and r²SCAN relaxed it further.\nThe energy to move one Te from the grain to each site, without vibrations, so that a negative one attracts it. The learned potential PET-OMat picked and first relaxed these sites, and r²SCAN in the DFT code relaxed them further wherever its forces asked for that. A site's number names a place in that clean boundary, and is the same for every solute in this metal. Its count can take in other sites that are nearly alike.\n  Σ5(210) tilt, clean 1.48 J/m² at 0 K:\n    -1.20 eV, counted as 7.2 sites/nm² (in place of one Co, 0.0 Å from site 3, 12 neighbours at 2.64–2.70 Å and the next at 3.51)\n    -0.94 eV, counted as 14.5 sites/nm² (in place of one Co, 0.1 Å from site 1, with like sites only 2.18 Å apart, 10 neighbours at 2.34–2.78 Å and the next at 3.42)\n    -0.83 eV, counted as 14.5 sites/nm² (in place of one Co, 0.2 Å from site 2, 11 neighbours at 2.51–2.84 Å and the next at 3.17)\n  Σ5(310) tilt, clean 1.42 J/m² at 0 K:\n    -1.01 eV, counted as 5.1 sites/nm² (in place of one Co, 0.1 Å from site 2, 14 neighbours at 2.56–2.97 Å and the next at 3.48)\n    -0.91 eV, counted as 10.2 sites/nm² (in place of one Co, 0.1 Å from site 3, with like sites only 2.21 Å apart, 10 neighbours at 2.36–2.76 Å and the next at 3.41)\n    -0.72 eV, counted as 5.1 sites/nm² (in place of one Co, 0.1 Å from site 1, 10 neighbours at 2.47–2.68 Å and the next at 3.40)\n  Σ5(100) twist, clean 1.22 J/m² at 0 K:\n    -0.91 eV, counted as 6.5 sites/nm² (in place of one Co, 0.0 Å from site 5, 12 neighbours at 2.60–2.68 Å and the next at 3.43)\n    -0.88 eV, counted as 13.0 sites/nm² (in place of one Co, 0.1 Å from site 3, 10 neighbours at 2.46–2.75 Å and the next at 3.38)\nTo the three boundaries together, at 800 K and a quarter of a monolayer, the free energy of segregation is -1.03 eV. It would be -0.98 without the vibrations and thermal expansion, which are the learned potential's, on the structures that it relaxed.", "cells": [{"cell": "clean grain", "dft_version": "0.2.0", "k_mesh": [6, 6, 6], "energy_eV": -554207.6411889852, "stress_GPa": [[0.1289, 0.0, -0.0], [0.0, 0.1289, 0.0], [-0.0, 0.0, 0.1289]], "total_site_moment_bohr_magnetons": 210.28, "start_made_by": "the ideal lattice", "start_angstrom": {"symbols": ["Co", "Co", "Co", "Co", "Co", "Co", "Co", "Co", "Co", "Co", "Co", "Co", "Co", "Co", "Co", "Co", "Co", "Co", "Co", "Co", "Co", "Co", "Co", "Co", "Co", "Co", "Co", "Co", "Co", "Co", "Co", "Co", "Co", "Co", "Co", "Co", "Co", "Co", "Co", "Co", "Co", "Co", "Co", "Co", "Co", "Co", "Co", "Co", "Co", "Co", "Co", "Co", "Co", "Co", "Co", "Co", "Co", "Co", "Co", "Co", "Co", "Co", "Co", "Co", "Co", "Co", "Co", "Co", "Co", "Co", "Co", "Co", "Co", "Co", "Co", "Co", "Co", "Co", "Co", "Co", "Co", "Co", "Co", "Co", "Co", "Co", "Co", "Co", "Co", "Co", "Co", "Co", "Co", "Co", "Co", "Co", "Co", "Co", "Co", "Co", "Co", "Co", "Co", "Co", "Co", "Co", "Co", "Co"], "cell": [[10.5414, 0.0, 0.0], [0.0, 10.5414, 0.0], [0.0, 0.0, 10.5414]], "positions": [[0.0, 0.0, 0.0], [0.0, 1.7569, 1.7569], [1.7569, 0.0, 1.7569], [1.7569, 1.7569, 0.0], [0.0, 0.0, 3.5138], [0.0, 1.7569, 5.2707], [1.7569, 0.0, 5.2707], [1.7569, 1.7569, 3.5138], [0.0, 0.0, 7.0276], [0.0, 1.7569, 8.7845], [1.7569, 0.0, 8.7845], [1.7569, 1.7569, 7.0276], [0.0, 3.5138, 0.0], [0.0, 5.2707, 1.7569], [1.7569, 3.5138, 1.7569], [1.7569, 5.2707, 0.0], [0.0, 3.5138, 3.5138], [0.0, 5.2707, 5.2707], [1.7569, 3.5138, 5.2707], [1.7569, 5.2707, 3.5138], [0.0, 3.5138, 7.0276], [0.0, 5.2707, 8.7845], [1.7569, 3.5138, 8.7845], [1.7569, 5.2707, 7.0276], [0.0, 7.0276, 0.0], [0.0, 8.7845, 1.7569], [1.7569, 7.0276, 1.7569], [1.7569, 8.7845, 0.0], [0.0, 7.0276, 3.5138], [0.0, 8.7845, 5.2707], [1.7569, 7.0276, 5.2707], [1.7569, 8.7845, 3.5138], [0.0, 7.0276, 7.0276], [0.0, 8.7845, 8.7845], [1.7569, 7.0276, 8.7845], [1.7569, 8.7845, 7.0276], [3.5138, 0.0, 0.0], [3.5138, 1.7569, 1.7569], [5.2707, 0.0, 1.7569], [5.2707, 1.7569, 0.0], [3.5138, 0.0, 3.5138], [3.5138, 1.7569, 5.2707], [5.2707, 0.0, 5.2707], [5.2707, 1.7569, 3.5138], [3.5138, 0.0, 7.0276], [3.5138, 1.7569, 8.7845], [5.2707, 0.0, 8.7845], [5.2707, 1.7569, 7.0276], [3.5138, 3.5138, 0.0], [3.5138, 5.2707, 1.7569], [5.2707, 3.5138, 1.7569], [5.2707, 5.2707, 0.0], [3.5138, 3.5138, 3.5138], [3.5138, 5.2707, 5.2707], [5.2707, 3.5138, 5.2707], [5.2707, 5.2707, 3.5138], [3.5138, 3.5138, 7.0276], [3.5138, 5.2707, 8.7845], [5.2707, 3.5138, 8.7845], [5.2707, 5.2707, 7.0276], [3.5138, 7.0276, 0.0], [3.5138, 8.7845, 1.7569], [5.2707, 7.0276, 1.7569], [5.2707, 8.7845, 0.0], [3.5138, 7.0276, 3.5138], [3.5138, 8.7845, 5.2707], [5.2707, 7.0276, 5.2707], [5.2707, 8.7845, 3.5138], [3.5138, 7.0276, 7.0276], [3.5138, 8.7845, 8.7845], [5.2707, 7.0276, 8.7845], [5.2707, 8.7845, 7.0276], [7.0276, 0.0, 0.0], [7.0276, 1.7569, 1.7569], [8.7845, 0.0, 1.7569], [8.7845, 1.7569, 0.0], [7.0276, 0.0, 3.5138], [7.0276, 1.7569, 5.2707], [8.7845, 0.0, 5.2707], [8.7845, 1.7569, 3.5138], [7.0276, 0.0, 7.0276], [7.0276, 1.7569, 8.7845], [8.7845, 0.0, 8.7845], [8.7845, 1.7569, 7.0276], [7.0276, 3.5138, 0.0], [7.0276, 5.2707, 1.7569], [8.7845, 3.5138, 1.7569], [8.7845, 5.2707, 0.0], [7.0276, 3.5138, 3.5138], [7.0276, 5.2707, 5.2707], [8.7845, 3.5138, 5.2707], [8.7845, 5.2707, 3.5138], [7.0276, 3.5138, 7.0276], [7.0276, 5.2707, 8.7845], [8.7845, 3.5138, 8.7845], [8.7845, 5.2707, 7.0276], [7.0276, 7.0276, 0.0], [7.0276, 8.7845, 1.7569], [8.7845, 7.0276, 1.7569], [8.7845, 8.7845, 0.0], [7.0276, 7.0276, 3.5138], [7.0276, 8.7845, 5.2707], [8.7845, 7.0276, 5.2707], [8.7845, 8.7845, 3.5138], [7.0276, 7.0276, 7.0276], [7.0276, 8.7845, 8.7845], [8.7845, 7.0276, 8.7845], [8.7845, 8.7845, 7.0276]]}, "relaxed_by_dft_angstrom": {"symbols": ["Co", "Co", "Co", "Co", "Co", "Co", "Co", "Co", "Co", "Co", "Co", "Co", "Co", "Co", "Co", "Co", "Co", "Co", "Co", "Co", "Co", "Co", "Co", "Co", "Co", "Co", "Co", "Co", "Co", "Co", "Co", "Co", "Co", "Co", "Co", "Co", "Co", "Co", "Co", "Co", "Co", "Co", "Co", "Co", "Co", "Co", "Co", "Co", "Co", "Co", "Co", "Co", "Co", "Co", "Co", "Co", "Co", "Co", "Co", "Co", "Co", "Co", "Co", "Co", "Co", "Co", "Co", "Co", "Co", "Co", "Co", "Co", "Co", "Co", "Co", "Co", "Co", "Co", "Co", "Co", "Co", "Co", "Co", "Co", "Co", "Co", "Co", "Co", "Co", "Co", "Co", "Co", "Co", "Co", "Co", "Co", "Co", "Co", "Co", "Co", "Co", "Co", "Co", "Co", "Co", "Co", "Co", "Co"], "cell": [[10.5414, 0.0, 0.0], [0.0, 10.5414, 0.0], [0.0, 0.0, 10.5414]], "positions": [[0.0, 0.0, 0.0], [0.0, 1.7569, 1.7569], [1.7569, 0.0, 1.7569], [1.7569, 1.7569, 0.0], [0.0, 0.0, 3.5138], [0.0, 1.7569, 5.2707], [1.7569, 0.0, 5.2707], [1.7569, 1.7569, 3.5138], [0.0, 0.0, 7.0276], [0.0, 1.7569, 8.7845], [1.7569, 0.0, 8.7845], [1.7569, 1.7569, 7.0276], [0.0, 3.5138, 0.0], [0.0, 5.2707, 1.7569], [1.7569, 3.5138, 1.7569], [1.7569, 5.2707, 0.0], [0.0, 3.5138, 3.5138], [0.0, 5.2707, 5.2707], [1.7569, 3.5138, 5.2707], [1.7569, 5.2707, 3.5138], [0.0, 3.5138, 7.0276], [0.0, 5.2707, 8.7845], [1.7569, 3.5138, 8.7845], [1.7569, 5.2707, 7.0276], [0.0, 7.0276, 0.0], [0.0, 8.7845, 1.7569], [1.7569, 7.0276, 1.7569], [1.7569, 8.7845, 0.0], [0.0, 7.0276, 3.5138], [0.0, 8.7845, 5.2707], [1.7569, 7.0276, 5.2707], [1.7569, 8.7845, 3.5138], [0.0, 7.0276, 7.0276], [0.0, 8.7845, 8.7845], [1.7569, 7.0276, 8.7845], [1.7569, 8.7845, 7.0276], [3.5138, 0.0, 0.0], [3.5138, 1.7569, 1.7569], [5.2707, 0.0, 1.7569], [5.2707, 1.7569, 0.0], [3.5138, 0.0, 3.5138], [3.5138, 1.7569, 5.2707], [5.2707, 0.0, 5.2707], [5.2707, 1.7569, 3.5138], [3.5138, 0.0, 7.0276], [3.5138, 1.7569, 8.7845], [5.2707, 0.0, 8.7845], [5.2707, 1.7569, 7.0276], [3.5138, 3.5138, 0.0], [3.5138, 5.2707, 1.7569], [5.2707, 3.5138, 1.7569], [5.2707, 5.2707, 0.0], [3.5138, 3.5138, 3.5138], [3.5138, 5.2707, 5.2707], [5.2707, 3.5138, 5.2707], [5.2707, 5.2707, 3.5138], [3.5138, 3.5138, 7.0276], [3.5138, 5.2707, 8.7845], [5.2707, 3.5138, 8.7845], [5.2707, 5.2707, 7.0276], [3.5138, 7.0276, 0.0], [3.5138, 8.7845, 1.7569], [5.2707, 7.0276, 1.7569], [5.2707, 8.7845, 0.0], [3.5138, 7.0276, 3.5138], [3.5138, 8.7845, 5.2707], [5.2707, 7.0276, 5.2707], [5.2707, 8.7845, 3.5138], [3.5138, 7.0276, 7.0276], [3.5138, 8.7845, 8.7845], [5.2707, 7.0276, 8.7845], [5.2707, 8.7845, 7.0276], [7.0276, 0.0, 0.0], [7.0276, 1.7569, 1.7569], [8.7845, 0.0, 1.7569], [8.7845, 1.7569, 0.0], [7.0276, 0.0, 3.5138], [7.0276, 1.7569, 5.2707], [8.7845, 0.0, 5.2707], [8.7845, 1.7569, 3.5138], [7.0276, 0.0, 7.0276], [7.0276, 1.7569, 8.7845], [8.7845, 0.0, 8.7845], [8.7845, 1.7569, 7.0276], [7.0276, 3.5138, 0.0], [7.0276, 5.2707, 1.7569], [8.7845, 3.5138, 1.7569], [8.7845, 5.2707, 0.0], [7.0276, 3.5138, 3.5138], [7.0276, 5.2707, 5.2707], [8.7845, 3.5138, 5.2707], [8.7845, 5.2707, 3.5138], [7.0276, 3.5138, 7.0276], [7.0276, 5.2707, 8.7845], [8.7845, 3.5138, 8.7845], [8.7845, 5.2707, 7.0276], [7.0276, 7.0276, 0.0], [7.0276, 8.7845, 1.7569], [8.7845, 7.0276, 1.7569], [8.7845, 8.7845, 0.0], [7.0276, 7.0276, 3.5138], [7.0276, 8.7845, 5.2707], [8.7845, 7.0276, 5.2707], [8.7845, 8.7845, 3.5138], [7.0276, 7.0276, 7.0276], [7.0276, 8.7845, 8.7845], [8.7845, 7.0276, 8.7845], [8.7845, 8.7845, 7.0276]]}}, {"cell": "grain with one Te", "site": "in place of one Co, 12 neighbours at 2.58 Å and the next at 3.53", "energy_from_the_grain_eV": 0.0, "dft_version": "0.2.0", "k_mesh": [6, 6, 6], "energy_eV": -556068.8201753775, "stress_GPa": [[-1.4925, 0.0, -0.0], [0.0, -1.4925, 0.0], [-0.0, 0.0, -1.4925]], "total_site_moment_bohr_magnetons": 207.23, "start_made_by": "relaxation in the learned potential PET-OMat", "start_angstrom": {"symbols": ["Te", "Co", "Co", "Co", "Co", "Co", "Co", "Co", "Co", "Co", "Co", "Co", "Co", "Co", "Co", "Co", "Co", "Co", "Co", "Co", "Co", "Co", "Co", "Co", "Co", "Co", "Co", "Co", "Co", "Co", "Co", "Co", "Co", "Co", "Co", "Co", "Co", "Co", "Co", "Co", "Co", "Co", "Co", "Co", "Co", "Co", "Co", "Co", "Co", "Co", "Co", "Co", "Co", "Co", "Co", "Co", "Co", "Co", "Co", "Co", "Co", "Co", "Co", "Co", "Co", "Co", "Co", "Co", "Co", "Co", "Co", "Co", "Co", "Co", "Co", "Co", "Co", "Co", "Co", "Co", "Co", "Co", "Co", "Co", "Co", "Co", "Co", "Co", "Co", "Co", "Co", "Co", "Co", "Co", "Co", "Co", "Co", "Co", "Co", "Co", "Co", "Co", "Co", "Co", "Co", "Co", "Co", "Co"], "cell": [[10.5414, 0.0, 0.0], [0.0, 10.5414, 0.0], [0.0, 0.0, 10.5414]], "positions": [[0.001141, 0.002503, 0.005775], [0.001141, 1.843907, 1.847179], [1.842545, 0.002503, 1.847179], [1.842545, 1.843907, 0.005775], [0.001141, 0.002503, 3.529038], [0.001141, 1.761504, 5.276475], [1.760143, 0.002503, 5.276475], [1.768787, 1.770149, 3.531805], [0.001141, 0.002503, 7.023912], [0.001141, 1.843907, 8.705771], [1.842545, 0.002503, 8.705771], [1.768787, 1.770149, 7.021145], [0.001141, 3.525766, 0.005775], [0.001141, 5.273203, 1.764776], [1.768787, 3.528533, 1.773421], [1.760143, 5.273203, 0.005775], [0.001141, 3.527817, 3.531089], [0.001141, 5.273203, 5.276475], [1.762407, 3.524336, 5.276475], [1.762407, 5.273203, 3.527608], [0.001141, 3.527817, 7.021861], [0.001141, 5.273203, 8.788174], [1.768787, 3.528533, 8.779529], [1.762407, 5.273203, 7.025342], [0.001141, 7.02064, 0.005775], [0.001141, 8.702499, 1.847179], [1.768787, 7.017874, 1.773421], [1.842545, 8.702499, 0.005775], [0.001141, 7.018589, 3.531089], [0.001141, 8.784902, 5.276475], [1.762407, 7.02207, 5.276475], [1.768787, 8.776257, 3.531805], [0.001141, 7.018589, 7.021861], [0.001141, 8.702499, 8.705771], [1.768787, 7.017874, 8.779529], [1.768787, 8.776257, 7.021145], [3.524404, 0.002503, 0.005775], [3.527171, 1.770149, 1.773421], [5.271841, 0.002503, 1.764776], [5.271841, 1.761504, 0.005775], [3.526455, 0.002503, 3.531089], [3.522974, 1.763769, 5.276475], [5.271841, 0.002503, 5.276475], [5.271841, 1.763769, 3.527608], [3.526455, 0.002503, 7.021861], [3.527171, 1.770149, 8.779529], [5.271841, 0.002503, 8.788174], [5.271841, 1.763769, 7.025342], [3.526455, 3.527817, 0.005775], [3.522974, 5.273203, 1.767041], [5.271841, 3.524336, 1.767041], [5.271841, 5.273203, 0.005775], [3.520909, 3.52227, 3.525542], [3.518593, 5.273203, 5.276475], [5.271841, 3.519955, 5.276475], [5.271841, 5.273203, 3.523226], [3.520909, 3.52227, 7.027408], [3.522974, 5.273203, 8.785909], [5.271841, 3.524336, 8.785909], [5.271841, 5.273203, 7.029724], [3.526455, 7.018589, 0.005775], [3.527171, 8.776257, 1.773421], [5.271841, 7.02207, 1.767041], [5.271841, 8.784902, 0.005775], [3.520909, 7.024136, 3.525542], [3.522974, 8.782637, 5.276475], [5.271841, 7.026452, 5.276475], [5.271841, 8.782637, 3.527608], [3.520909, 7.024136, 7.027408], [3.527171, 8.776257, 8.779529], [5.271841, 7.02207, 8.785909], [5.271841, 8.782637, 7.025342], [7.019279, 0.002503, 0.005775], [7.016512, 1.770149, 1.773421], [8.701137, 0.002503, 1.847179], [8.701137, 1.843907, 0.005775], [7.017227, 0.002503, 3.531089], [7.020708, 1.763769, 5.276475], [8.78354, 0.002503, 5.276475], [8.774895, 1.770149, 3.531805], [7.017227, 0.002503, 7.021861], [7.016512, 1.770149, 8.779529], [8.701137, 0.002503, 8.705771], [8.774895, 1.770149, 7.021145], [7.017227, 3.527817, 0.005775], [7.020708, 5.273203, 1.767041], [8.774895, 3.528533, 1.773421], [8.78354, 5.273203, 0.005775], [7.022774, 3.52227, 3.525542], [7.02509, 5.273203, 5.276475], [8.781275, 3.524336, 5.276475], [8.781275, 5.273203, 3.527608], [7.022774, 3.52227, 7.027408], [7.020708, 5.273203, 8.785909], [8.774895, 3.528533, 8.779529], [8.781275, 5.273203, 7.025342], [7.017227, 7.018589, 0.005775], [7.016512, 8.776257, 1.773421], [8.774895, 7.017874, 1.773421], [8.701137, 8.702499, 0.005775], [7.022774, 7.024136, 3.525542], [7.020708, 8.782637, 5.276475], [8.781275, 7.02207, 5.276475], [8.774895, 8.776257, 3.531805], [7.022774, 7.024136, 7.027408], [7.016512, 8.776257, 8.779529], [8.774895, 7.017874, 8.779529], [8.774895, 8.776257, 7.021145]]}, "relaxed_by_dft_angstrom": {"symbols": ["Te", "Co", "Co", "Co", "Co", "Co", "Co", "Co", "Co", "Co", "Co", "Co", "Co", "Co", "Co", "Co", "Co", "Co", "Co", "Co", "Co", "Co", "Co", "Co", "Co", "Co", "Co", "Co", "Co", "Co", "Co", "Co", "Co", "Co", "Co", "Co", "Co", "Co", "Co", "Co", "Co", "Co", "Co", "Co", "Co", "Co", "Co", "Co", "Co", "Co", "Co", "Co", "Co", "Co", "Co", "Co", "Co", "Co", "Co", "Co", "Co", "Co", "Co", "Co", "Co", "Co", "Co", "Co", "Co", "Co", "Co", "Co", "Co", "Co", "Co", "Co", "Co", "Co", "Co", "Co", "Co", "Co", "Co", "Co", "Co", "Co", "Co", "Co", "Co", "Co", "Co", "Co", "Co", "Co", "Co", "Co", "Co", "Co", "Co", "Co", "Co", "Co", "Co", "Co", "Co", "Co", "Co", "Co"], "cell": [[10.5414, 0.0, 0.0], [0.0, 10.5414, 0.0], [0.0, 0.0, 10.5414]], "positions": [[0.001141, 0.002503, 0.005775], [0.001141, 1.828839, 1.832111], [1.827477, 0.002503, 1.832111], [1.827477, 1.828839, 0.005775], [0.001141, 0.002503, 3.532795], [0.001141, 1.766473, 5.276475], [1.765111, 0.002503, 5.276475], [1.76976, 1.771121, 3.530142], [0.001141, 0.002503, 7.020155], [0.001141, 1.828839, 8.720839], [1.827477, 0.002503, 8.720839], [1.76976, 1.771121, 7.022808], [0.001141, 3.529523, 0.005775], [0.001141, 5.273203, 1.769745], [1.76976, 3.52687, 1.774393], [1.765111, 5.273203, 0.005775], [0.001141, 3.526062, 3.529334], [0.001141, 5.273203, 5.276475], [1.763404, 3.524831, 5.276475], [1.763404, 5.273203, 3.528103], [0.001141, 3.526062, 7.023616], [0.001141, 5.273203, 8.783205], [1.76976, 3.52687, 8.778557], [1.763404, 5.273203, 7.024847], [0.001141, 7.016883, 0.005775], [0.001141, 8.717567, 1.832111], [1.76976, 7.019536, 1.774393], [1.827477, 8.717567, 0.005775], [0.001141, 7.020344, 3.529334], [0.001141, 8.779933, 5.276475], [1.763404, 7.021575, 5.276475], [1.76976, 8.775285, 3.530142], [0.001141, 7.020344, 7.023616], [0.001141, 8.717567, 8.720839], [1.76976, 7.019536, 8.778557], [1.76976, 8.775285, 7.022808], [3.528161, 0.002503, 0.005775], [3.525508, 1.771121, 1.774393], [5.271841, 0.002503, 1.769745], [5.271841, 1.766473, 0.005775], [3.5247, 0.002503, 3.529334], [3.523469, 1.764766, 5.276475], [5.271841, 0.002503, 5.276475], [5.271841, 1.764766, 3.528103], [3.5247, 0.002503, 7.023616], [3.525508, 1.771121, 8.778557], [5.271841, 0.002503, 8.783205], [5.271841, 1.764766, 7.024847], [3.5247, 3.526062, 0.005775], [3.523469, 5.273203, 1.768038], [5.271841, 3.524831, 1.768038], [5.271841, 5.273203, 0.005775], [3.521396, 3.522758, 3.52603], [3.520014, 5.273203, 5.276475], [5.271841, 3.521376, 5.276475], [5.271841, 5.273203, 3.524648], [3.521396, 3.522758, 7.02692], [3.523469, 5.273203, 8.784912], [5.271841, 3.524831, 8.784912], [5.271841, 5.273203, 7.028302], [3.5247, 7.020344, 0.005775], [3.525508, 8.775285, 1.774393], [5.271841, 7.021575, 1.768038], [5.271841, 8.779933, 0.005775], [3.521396, 7.023648, 3.52603], [3.523469, 8.78164, 5.276475], [5.271841, 7.025031, 5.276475], [5.271841, 8.78164, 3.528103], [3.521396, 7.023648, 7.02692], [3.525508, 8.775285, 8.778557], [5.271841, 7.021575, 8.784912], [5.271841, 8.78164, 7.024847], [7.015521, 0.002503, 0.005775], [7.018175, 1.771121, 1.774393], [8.716205, 0.002503, 1.832111], [8.716205, 1.828839, 0.005775], [7.018983, 0.002503, 3.529334], [7.020213, 1.764766, 5.276475], [8.778571, 0.002503, 5.276475], [8.773923, 1.771121, 3.530142], [7.018983, 0.002503, 7.023616], [7.018175, 1.771121, 8.778557], [8.716205, 0.002503, 8.720839], [8.773923, 1.771121, 7.022808], [7.018983, 3.526062, 0.005775], [7.020213, 5.273203, 1.768038], [8.773923, 3.52687, 1.774393], [8.778571, 5.273203, 0.005775], [7.022286, 3.522758, 3.52603], [7.023669, 5.273203, 5.276475], [8.780278, 3.524831, 5.276475], [8.780278, 5.273203, 3.528103], [7.022286, 3.522758, 7.02692], [7.020213, 5.273203, 8.784912], [8.773923, 3.52687, 8.778557], [8.780278, 5.273203, 7.024847], [7.018983, 7.020344, 0.005775], [7.018175, 8.775285, 1.774393], [8.773923, 7.019536, 1.774393], [8.716205, 8.717567, 0.005775], [7.022286, 7.023648, 3.52603], [7.020213, 8.78164, 5.276475], [8.780278, 7.021575, 5.276475], [8.773923, 8.775285, 3.530142], [7.022286, 7.023648, 7.02692], [7.018175, 8.775285, 8.778557], [8.773923, 7.019536, 8.778557], [8.773923, 8.775285, 7.022808]]}}, {"cell": "clean Σ5(210) tilt boundary", "dft_version": "0.2.0", "k_mesh": [5, 4, 2], "energy_eV": -451566.4246210194, "stress_GPa": [[1.6314, -0.0106, 0.0351], [-0.0106, 3.216, 0.0229], [0.0351, 0.0229, 0.1059]], "total_site_moment_bohr_magnetons": 171.86, "start_made_by": "relaxation in the learned potential PET-OMat", "start_angstrom": {"symbols": ["Co", "Co", "Co", "Co", "Co", "Co", "Co", "Co", "Co", "Co", "Co", "Co", "Co", "Co", "Co", "Co", "Co", "Co", "Co", "Co", "Co", "Co", "Co", "Co", "Co", "Co", "Co", "Co", "Co", "Co", "Co", "Co", "Co", "Co", "Co", "Co", "Co", "Co", "Co", "Co", "Co", "Co", "Co", "Co", "Co", "Co", "Co", "Co", "Co", "Co", "Co", "Co", "Co", "Co", "Co", "Co", "Co", "Co", "Co", "Co", "Co", "Co", "Co", "Co", "Co", "Co", "Co", "Co", "Co", "Co", "Co", "Co", "Co", "Co", "Co", "Co", "Co", "Co", "Co", "Co", "Co", "Co", "Co", "Co", "Co", "Co", "Co", "Co"], "cell": [[7.0276, 0.0, 0.0], [0.0, 7.857096, -0.0], [-1.7569, -0.78571, 17.805987]], "positions": [[1.753147, 3.133728, 14.070207], [3.510207, 4.693011, 14.590036], [1.753363, 6.259583, 15.442981], [1.753302, 3.944539, 16.295298], [3.510115, 5.486709, 17.005949], [5.267083, -0.78548, 17.817278], [1.753352, 1.585137, 0.82262], [3.510165, 3.127307, 1.533271], [3.510104, 0.812263, 2.385587], [1.75326, 2.378835, 3.238532], [3.510319, 3.938118, 3.758361], [1.752694, 5.520577, 12.975297], [1.753119, 3.137698, 11.877654], [3.509909, 4.696283, 11.354159], [3.509965, 2.325697, 10.513047], [1.753144, 3.947771, 9.649158], [1.753283, 1.571649, 8.914284], [3.510322, 3.124075, 8.17941], [1.753502, 4.74615, 7.315522], [1.753558, 2.375563, 6.474409], [3.510348, 3.934149, 5.950914], [3.510773, 1.551269, 4.853271], [3.510047, 7.062276, 14.070207], [5.267107, 0.764463, 14.590036], [3.510263, 2.331036, 15.442981], [3.510202, 0.015991, 16.295298], [5.267015, 1.558161, 17.005949], [-0.003617, 3.143068, 17.817278], [3.510252, 5.513685, 0.82262], [5.267065, 7.055855, 1.533271], [5.267004, 4.740811, 2.385587], [3.51016, 6.307383, 3.238532], [5.267219, 0.00957, 3.758361], [3.509594, 1.59203, 12.975297], [3.510019, 7.066245, 11.877654], [5.266809, 0.767735, 11.354159], [5.266865, 6.254244, 10.513047], [3.510044, 0.019223, 9.649158], [3.510183, 5.500197, 8.914284], [5.267222, 7.052623, 8.17941], [3.510402, 0.817602, 7.315522], [3.510458, 6.304111, 6.474409], [5.267248, 0.005601, 5.950914], [5.267673, 5.479817, 4.853271], [5.266947, 3.133728, 14.070207], [-0.003593, 4.693011, 14.590036], [5.267163, 6.259583, 15.442981], [5.267102, 3.944539, 16.295298], [-0.003685, 5.486709, 17.005949], [1.753283, -0.78548, 17.817278], [5.267152, 1.585137, 0.82262], [-0.003635, 3.127307, 1.533271], [-0.003696, 0.812263, 2.385587], [5.26706, 2.378835, 3.238532], [-0.003481, 3.938118, 3.758361], [5.266494, 5.520577, 12.975297], [5.266919, 3.137698, 11.877654], [-0.003891, 4.696283, 11.354159], [-0.003835, 2.325697, 10.513047], [5.266944, 3.947771, 9.649158], [5.267083, 1.571649, 8.914284], [-0.003478, 3.124075, 8.17941], [5.267302, 4.74615, 7.315522], [5.267358, 2.375563, 6.474409], [-0.003452, 3.934149, 5.950914], [-0.003027, 1.551269, 4.853271], [-0.003753, 7.062276, 14.070207], [1.753307, 0.764463, 14.590036], [-0.003537, 2.331036, 15.442981], [-0.003598, 0.015991, 16.295298], [1.753215, 1.558161, 17.005949], [3.510183, 3.143068, 17.817278], [-0.003548, 5.513685, 0.82262], [1.753265, 7.055855, 1.533271], [1.753204, 4.740811, 2.385587], [-0.00364, 6.307383, 3.238532], [1.753419, 0.00957, 3.758361], [-0.004206, 1.59203, 12.975297], [-0.003781, 7.066245, 11.877654], [1.753009, 0.767735, 11.354159], [1.753065, 6.254244, 10.513047], [-0.003756, 0.019223, 9.649158], [-0.003617, 5.500197, 8.914284], [1.753422, 7.052623, 8.17941], [-0.003398, 0.817602, 7.315522], [-0.003342, 6.304111, 6.474409], [1.753448, 0.005601, 5.950914], [1.753873, 5.479817, 4.853271]]}, "relaxed_by_dft_angstrom": {"symbols": ["Co", "Co", "Co", "Co", "Co", "Co", "Co", "Co", "Co", "Co", "Co", "Co", "Co", "Co", "Co", "Co", "Co", "Co", "Co", "Co", "Co", "Co", "Co", "Co", "Co", "Co", "Co", "Co", "Co", "Co", "Co", "Co", "Co", "Co", "Co", "Co", "Co", "Co", "Co", "Co", "Co", "Co", "Co", "Co", "Co", "Co", "Co", "Co", "Co", "Co", "Co", "Co", "Co", "Co", "Co", "Co", "Co", "Co", "Co", "Co", "Co", "Co", "Co", "Co", "Co", "Co", "Co", "Co", "Co", "Co", "Co", "Co", "Co", "Co", "Co", "Co", "Co", "Co", "Co", "Co", "Co", "Co", "Co", "Co", "Co", "Co", "Co", "Co"], "cell": [[7.0276, 0.0, 0.0], [0.0, 7.857096, 0.0], [-1.7569, -0.78571, 17.805987]], "positions": [[1.753403, 3.126752, 14.063715], [3.510309, 4.68473, 14.605615], [1.753304, 6.254845, 15.459917], [1.75337, 3.94184, 16.287407], [3.510266, 5.491234, 17.007361], [5.267083, -0.78548, 17.817278], [1.753201, 1.580612, 0.821207], [3.510097, 3.130007, 1.541161], [3.510163, 0.817001, 2.368651], [1.753158, 2.387116, 3.222953], [3.510063, 3.945094, 3.764853], [1.753025, 5.52484, 12.976732], [1.752983, 3.131037, 11.879602], [3.509924, 4.687573, 11.351225], [3.509956, 2.321942, 10.498071], [1.753191, 3.946679, 9.653115], [1.753283, 1.571649, 8.914284], [3.510276, 3.125167, 8.175454], [1.753511, 4.749904, 7.330497], [1.753543, 2.384273, 6.477343], [3.510484, 3.940809, 5.948966], [3.510442, 1.547006, 4.851836], [3.510303, 7.0553, 14.063715], [5.267209, 0.756182, 14.605615], [3.510204, 2.326297, 15.459917], [3.51027, 0.013292, 16.287407], [5.267166, 1.562686, 17.007361], [-0.003617, 3.143068, 17.817278], [3.510101, 5.50916, 0.821207], [5.266997, 7.058555, 1.541161], [5.267063, 4.745549, 2.368651], [3.510058, 6.315664, 3.222953], [5.266963, 0.016546, 3.764853], [3.509925, 1.596292, 12.976732], [3.509883, 7.059585, 11.879602], [5.266824, 0.759025, 11.351225], [5.266856, 6.25049, 10.498071], [3.510091, 0.018131, 9.653115], [3.510183, 5.500197, 8.914284], [5.267176, 7.053715, 8.175454], [3.510411, 0.821356, 7.330497], [3.510443, 6.312821, 6.477343], [5.267384, 0.012261, 5.948966], [5.267342, 5.475554, 4.851836], [5.267203, 3.126752, 14.063715], [-0.003491, 4.68473, 14.605615], [5.267104, 6.254845, 15.459917], [5.26717, 3.94184, 16.287407], [-0.003534, 5.491234, 17.007361], [1.753283, -0.78548, 17.817278], [5.267001, 1.580612, 0.821207], [-0.003703, 3.130007, 1.541161], [-0.003637, 0.817001, 2.368651], [5.266958, 2.387116, 3.222953], [-0.003737, 3.945094, 3.764853], [5.266825, 5.52484, 12.976732], [5.266783, 3.131037, 11.879602], [-0.003876, 4.687573, 11.351225], [-0.003844, 2.321942, 10.498071], [5.266991, 3.946679, 9.653115], [5.267083, 1.571649, 8.914284], [-0.003524, 3.125167, 8.175454], [5.267311, 4.749904, 7.330497], [5.267343, 2.384273, 6.477343], [-0.003316, 3.940809, 5.948966], [-0.003358, 1.547006, 4.851836], [-0.003497, 7.0553, 14.063715], [1.753409, 0.756182, 14.605615], [-0.003596, 2.326297, 15.459917], [-0.00353, 0.013292, 16.287407], [1.753366, 1.562686, 17.007361], [3.510183, 3.143068, 17.817278], [-0.003699, 5.50916, 0.821207], [1.753197, 7.058555, 1.541161], [1.753263, 4.745549, 2.368651], [-0.003742, 6.315664, 3.222953], [1.753163, 0.016546, 3.764853], [-0.003875, 1.596292, 12.976732], [-0.003917, 7.059585, 11.879602], [1.753024, 0.759025, 11.351225], [1.753056, 6.25049, 10.498071], [-0.003709, 0.018131, 9.653115], [-0.003617, 5.500197, 8.914284], [1.753376, 7.053715, 8.175454], [-0.003389, 0.821356, 7.330497], [-0.003357, 6.312821, 6.477343], [1.753584, 0.012261, 5.948966], [1.753542, 5.475554, 4.851836]]}}, {"cell": "Σ5(210) tilt boundary with one Te", "site": "in place of one Co, 0.0 Å from site 3, 12 neighbours at 2.64–2.70 Å and the next at 3.51", "energy_from_the_grain_eV": -1.197, "dft_version": "0.2.0", "k_mesh": [5, 4, 2], "energy_eV": -453428.7766421233, "stress_GPa": [[-0.3362, -0.0124, 0.0092], [-0.0124, 1.4728, -0.0146], [0.0092, -0.0146, -2.2674]], "total_site_moment_bohr_magnetons": 168.74, "start_made_by": "relaxation in the learned potential PET-OMat", "start_angstrom": {"symbols": ["Co", "Co", "Co", "Co", "Co", "Co", "Co", "Co", "Co", "Co", "Co", "Co", "Co", "Co", "Co", "Co", "Co", "Co", "Co", "Co", "Co", "Co", "Co", "Co", "Co", "Co", "Co", "Co", "Co", "Co", "Co", "Co", "Co", "Co", "Co", "Co", "Co", "Co", "Co", "Co", "Co", "Co", "Co", "Co", "Co", "Co", "Co", "Co", "Co", "Co", "Co", "Co", "Co", "Co", "Co", "Co", "Co", "Co", "Co", "Co", "Co", "Co", "Co", "Co", "Co", "Co", "Co", "Co", "Co", "Co", "Co", "Co", "Co", "Co", "Co", "Co", "Co", "Te", "Co", "Co", "Co", "Co", "Co", "Co", "Co", "Co", "Co", "Co"], "cell": [[7.0276, 0.0, 0.0], [0.0, 7.857096, 0.0], [-1.7569, -0.78571, 17.805987]], "positions": [[1.808819, 3.161441, 14.089143], [3.5095, 4.686562, 14.661732], [1.761728, 6.243033, 15.494961], [1.757562, 3.939307, 16.334329], [3.509976, 5.485851, 17.051505], [5.273708, -0.793543, 17.847314], [1.752893, 1.579617, 0.847721], [3.508507, 3.133609, 1.575596], [3.50895, 0.825266, 2.385126], [1.752382, 2.398204, 3.245231], [3.510491, 3.96046, 3.773651], [1.767206, 5.506942, 12.981587], [1.809744, 3.169818, 11.866746], [3.509728, 4.695371, 11.304783], [3.510575, 2.339125, 10.440445], [1.757741, 3.951268, 9.619979], [1.757653, 1.580852, 8.861261], [3.510623, 3.132858, 8.137943], [1.750263, 4.760178, 7.314469], [1.753501, 2.401886, 6.437125], [3.511139, 3.963605, 5.942176], [3.50966, 1.554596, 4.847016], [3.510618, 7.036853, 14.070593], [5.191117, 0.742026, 14.752697], [3.510055, 2.336293, 15.529543], [3.509777, -0.002051, 16.328184], [5.261695, 1.559591, 17.066169], [-0.004101, 3.141416, 17.857522], [3.507062, 5.510463, 0.85314], [5.266241, 7.062272, 1.562752], [5.265765, 4.757655, 2.392309], [3.510801, 6.329833, 3.24763], [5.266923, 0.03054, 3.770932], [3.510025, 1.565552, 12.979133], [3.510376, 7.048956, 11.882442], [5.193654, 0.752457, 11.207774], [5.258077, 6.246216, 10.47627], [3.510264, 0.012891, 9.620627], [3.510391, 5.505672, 8.879606], [5.276765, 7.053714, 8.157538], [3.510624, 0.82839, 7.30643], [3.510235, 6.328239, 6.461582], [5.270059, 0.024119, 5.945581], [5.268227, 5.491174, 4.854214], [5.210896, 3.162463, 14.088772], [-0.003785, 4.677943, 14.648256], [5.258512, 6.242995, 15.494815], [5.262389, 3.939098, 16.334314], [-0.003897, 5.485845, 17.033298], [1.745773, -0.793263, 17.847209], [5.266439, 1.576512, 0.855631], [-0.002909, 3.1332, 1.574664], [-0.002989, 0.825277, 2.384974], [5.266656, 2.399013, 3.24803], [-0.004655, 3.962018, 3.770465], [5.25251, 5.50652, 12.981423], [5.211454, 3.170059, 11.866786], [-0.003603, 4.686319, 11.320103], [-0.003989, 2.369881, 10.3845], [5.263011, 3.951732, 9.620076], [5.263359, 1.580775, 8.861516], [-0.003271, 3.134401, 8.143848], [5.270972, 4.760367, 7.314301], [5.266905, 2.401223, 6.436662], [-0.003041, 3.958617, 5.937016], [-0.002519, 1.55438, 4.848351], [-0.00339, 6.966744, 14.095086], [1.828831, 0.741742, 14.752797], [-0.00407, 2.369008, 15.591887], [-0.003902, 0.007116, 16.307828], [1.758348, 1.559645, 17.066607], [3.509617, 3.142917, 17.866949], [-0.001562, 5.510227, 0.853685], [1.752952, 7.060785, 1.561715], [1.753665, 4.759347, 2.398449], [-0.005367, 6.330409, 3.245712], [1.752971, 0.027953, 3.770758], [-0.003701, 1.539361, 12.983799], [-0.002578, 6.976116, 11.859405], [1.826005, 0.752748, 11.207351], [1.762863, 6.245959, 10.475511], [-0.003446, 0.020766, 9.642963], [-0.00311, 5.503232, 8.903099], [1.744455, 7.053842, 8.157216], [-0.003116, 0.833467, 7.31346], [-0.003393, 6.324866, 6.466355], [1.751905, 0.024505, 5.945588], [1.752661, 5.490743, 4.854461]]}, "relaxed_by_dft_angstrom": {"symbols": ["Co", "Co", "Co", "Co", "Co", "Co", "Co", "Co", "Co", "Co", "Co", "Co", "Co", "Co", "Co", "Co", "Co", "Co", "Co", "Co", "Co", "Co", "Co", "Co", "Co", "Co", "Co", "Co", "Co", "Co", "Co", "Co", "Co", "Co", "Co", "Co", "Co", "Co", "Co", "Co", "Co", "Co", "Co", "Co", "Co", "Co", "Co", "Co", "Co", "Co", "Co", "Co", "Co", "Co", "Co", "Co", "Co", "Co", "Co", "Co", "Co", "Co", "Co", "Co", "Co", "Co", "Co", "Co", "Co", "Co", "Co", "Co", "Co", "Co", "Co", "Co", "Co", "Te", "Co", "Co", "Co", "Co", "Co", "Co", "Co", "Co", "Co", "Co"], "cell": [[7.0276, 0.0, 0.0], [0.0, 7.857096, 0.0], [-1.7569, -0.78571, 17.805987]], "positions": [[1.823852, 3.14172, 14.093701], [3.510397, 4.69607, 14.664569], [1.752542, 6.237523, 15.488656], [1.753302, 3.936469, 16.330629], [3.509859, 5.48002, 17.046461], [5.268842, -0.793906, 17.853316], [1.753227, 1.584974, 0.858832], [3.508239, 3.137142, 1.574837], [3.510142, 0.8269, 2.392373], [1.752995, 2.402824, 3.258061], [3.510546, 3.95916, 3.772049], [1.767191, 5.494185, 12.982508], [1.821228, 3.149687, 11.8639], [3.509872, 4.705452, 11.299644], [3.510141, 2.342273, 10.423929], [1.752307, 3.945687, 9.6231], [1.757288, 1.581553, 8.850491], [3.510149, 3.137413, 8.134247], [1.751947, 4.760186, 7.312625], [1.75386, 2.406405, 6.430409], [3.509837, 3.964842, 5.9388], [3.509888, 1.552042, 4.843989], [3.510136, 7.04953, 14.076728], [5.203839, 0.736782, 14.78113], [3.510265, 2.339357, 15.545163], [3.509906, -0.008119, 16.346172], [5.263901, 1.558481, 17.075648], [-0.003671, 3.142587, 17.864225], [3.508421, 5.511909, 0.855081], [5.267045, 7.061881, 1.563316], [5.267228, 4.762327, 2.401533], [3.511329, 6.331077, 3.253982], [5.266447, 0.028204, 3.770127], [3.510354, 1.554048, 12.981363], [3.510233, 7.0603, 11.876358], [5.202217, 0.748591, 11.172885], [5.267544, 6.238357, 10.482342], [3.510363, 0.008047, 9.60119], [3.5102, 5.498198, 8.885514], [5.269979, 7.05154, 8.153833], [3.510255, 0.834302, 7.295196], [3.509919, 6.32861, 6.453065], [5.269839, 0.025007, 5.944458], [5.266915, 5.489974, 4.856438], [5.19709, 3.141604, 14.09406], [-0.003584, 4.692779, 14.643387], [5.267405, 6.237514, 15.489715], [5.266906, 3.936452, 16.331104], [-0.003612, 5.483278, 17.036889], [1.751198, -0.79424, 17.853015], [5.266699, 1.584217, 0.861608], [-0.001925, 3.137668, 1.575996], [-0.004115, 0.827586, 2.393573], [5.266923, 2.401269, 3.258521], [-0.004365, 3.960097, 3.774129], [5.253063, 5.493965, 12.983025], [5.198301, 3.150199, 11.864257], [-0.003628, 4.700756, 11.327179], [-0.003783, 2.362278, 10.409003], [5.267978, 3.945567, 9.623122], [5.263207, 1.581434, 8.850654], [-0.003671, 3.132469, 8.139832], [5.268554, 4.759954, 7.312801], [5.266993, 2.406576, 6.43107], [-0.003157, 3.964573, 5.940256], [-0.003299, 1.553808, 4.844038], [-0.004204, 7.010318, 14.096209], [1.816992, 0.736731, 14.780367], [-0.003714, 2.361595, 15.5573], [-0.003407, -0.003481, 16.339089], [1.756112, 1.559063, 17.074645], [3.510056, 3.146688, 17.870605], [-0.002254, 5.511811, 0.855216], [1.752891, 7.059493, 1.562785], [1.752829, 4.760565, 2.401038], [-0.005333, 6.331438, 3.254508], [1.753315, 0.028009, 3.767721], [-0.003633, 1.551076, 12.982676], [-0.003715, 7.019569, 11.854433], [1.818118, 0.748561, 11.1726], [1.752675, 6.238713, 10.482171], [-0.003772, 0.01265, 9.609207], [-0.003462, 5.499387, 8.897687], [1.750681, 7.051905, 8.153309], [-0.003243, 0.838775, 7.299822], [-0.00287, 6.327203, 6.460802], [1.750813, 0.025759, 5.942666], [1.753489, 5.49021, 4.853238]]}}, {"cell": "Σ5(210) tilt boundary with one Te", "site": "in place of one Co, 0.1 Å from site 1, with like sites only 2.18 Å apart, 10 neighbours at 2.34–2.78 Å and the next at 3.42", "energy_from_the_grain_eV": -0.944, "dft_version": "0.2.0", "k_mesh": [5, 4, 2], "energy_eV": -453428.5181091512, "stress_GPa": [[-0.4315, -0.0101, 0.0054], [-0.0101, 1.0325, -0.1112], [0.0054, -0.1112, -2.3631]], "total_site_moment_bohr_magnetons": 168.53, "start_made_by": "relaxation in the learned potential PET-OMat", "start_angstrom": {"symbols": ["Co", "Co", "Co", "Co", "Co", "Co", "Co", "Co", "Co", "Co", "Co", "Co", "Co", "Co", "Co", "Co", "Co", "Co", "Co", "Co", "Co", "Co", "Te", "Co", "Co", "Co", "Co", "Co", "Co", "Co", "Co", "Co", "Co", "Co", "Co", "Co", "Co", "Co", "Co", "Co", "Co", "Co", "Co", "Co", "Co", "Co", "Co", "Co", "Co", "Co", "Co", "Co", "Co", "Co", "Co", "Co", "Co", "Co", "Co", "Co", "Co", "Co", "Co", "Co", "Co", "Co", "Co", "Co", "Co", "Co", "Co", "Co", "Co", "Co", "Co", "Co", "Co", "Co", "Co", "Co", "Co", "Co", "Co", "Co", "Co", "Co", "Co", "Co"], "cell": [[7.0276, 0.0, 0.0], [0.0, 7.857096, 0.0], [-1.7569, -0.78571, 17.805987]], "positions": [[1.727053, 3.157833, 14.062567], [3.511415, 4.604551, 14.647071], [1.674084, 6.250469, 15.556875], [1.761221, 3.946465, 16.319456], [3.510178, 5.498642, 17.038678], [5.272724, -0.77217, 17.868204], [1.752851, 1.600462, 0.870392], [3.511501, 3.151139, 1.582741], [3.510387, 0.844992, 2.399249], [1.752646, 2.415256, 3.26277], [3.507115, 3.97814, 3.776612], [1.665332, 5.444056, 12.901306], [1.740527, 3.093179, 11.862154], [3.509067, 4.63428, 11.334528], [3.50947, 2.291147, 10.468461], [1.75707, 3.912294, 9.631541], [1.753509, 1.552202, 8.881373], [3.510512, 3.106759, 8.158181], [1.760661, 4.739245, 7.319192], [1.749455, 2.381677, 6.457343], [3.509483, 3.933504, 5.947068], [3.507146, 1.556265, 4.853325], [3.510519, 7.115898, 14.032908], [5.375834, 0.862378, 14.726623], [3.510232, 2.343494, 15.485458], [3.510023, 0.058679, 16.416986], [5.270638, 1.585955, 17.072434], [-0.003838, 3.162862, 17.86673], [3.518504, 5.520636, 0.852422], [5.267814, 7.076161, 1.56348], [5.268833, 4.768873, 2.390529], [3.511421, 6.341021, 3.2459], [5.266004, 0.040868, 3.769121], [3.510456, 1.684674, 12.939403], [3.509186, 6.99273, 11.7101], [5.273097, 0.74286, 11.284807], [5.302231, 6.216977, 10.443214], [3.510138, 0.00808, 9.587459], [3.510412, 5.480087, 8.907654], [5.267663, 7.036104, 8.142245], [3.511246, 0.821474, 7.292167], [3.510999, 6.306242, 6.467704], [5.268244, 0.009735, 5.938665], [5.262962, 5.481341, 4.855459], [5.294384, 3.156268, 14.062401], [-0.00407, 4.6994, 14.665216], [5.345963, 6.250806, 15.55795], [5.259381, 3.946364, 16.319306], [-0.003412, 5.495842, 17.054907], [1.747584, -0.773188, 17.868715], [5.267252, 1.60241, 0.873648], [-0.005196, 3.151541, 1.584194], [-0.00366, 0.844509, 2.401192], [5.267348, 2.419373, 3.281008], [-0.000579, 3.976352, 3.782351], [5.35548, 5.442794, 12.901583], [5.278998, 3.093063, 11.861989], [-0.004253, 4.65987, 11.277481], [-0.003979, 2.292721, 10.466572], [5.262872, 3.912118, 9.631752], [5.266479, 1.552541, 8.880848], [-0.004033, 3.104905, 8.158089], [5.260017, 4.737975, 7.318665], [5.270441, 2.382502, 6.450853], [-0.001809, 3.943456, 5.953862], [0.000139, 1.553376, 4.858073], [-0.002779, 7.07601, 14.062642], [1.644872, 0.86324, 14.724579], [-0.003184, 2.375655, 15.528877], [-0.00295, 0.030613, 16.346342], [1.75021, 1.585765, 17.071781], [3.510222, 3.153126, 17.848043], [-0.012294, 5.521168, 0.851814], [1.752194, 7.070054, 1.574408], [1.751463, 4.772009, 2.392165], [-0.005268, 6.340309, 3.254121], [1.754451, 0.041315, 3.771902], [-0.004393, 1.582194, 12.966135], [-0.004664, 7.057653, 11.867187], [1.745511, 0.742405, 11.287209], [1.716827, 6.21665, 10.443581], [-0.003903, -0.009892, 9.617488], [-0.004361, 5.47378, 8.86393], [1.752704, 7.03589, 8.143494], [-0.004338, 0.810695, 7.312046], [-0.005014, 6.308971, 6.45098], [1.753139, 0.008708, 5.941715], [1.758059, 5.486616, 4.856565]]}, "relaxed_by_dft_angstrom": {"symbols": ["Co", "Co", "Co", "Co", "Co", "Co", "Co", "Co", "Co", "Co", "Co", "Co", "Co", "Co", "Co", "Co", "Co", "Co", "Co", "Co", "Co", "Co", "Te", "Co", "Co", "Co", "Co", "Co", "Co", "Co", "Co", "Co", "Co", "Co", "Co", "Co", "Co", "Co", "Co", "Co", "Co", "Co", "Co", "Co", "Co", "Co", "Co", "Co", "Co", "Co", "Co", "Co", "Co", "Co", "Co", "Co", "Co", "Co", "Co", "Co", "Co", "Co", "Co", "Co", "Co", "Co", "Co", "Co", "Co", "Co", "Co", "Co", "Co", "Co", "Co", "Co", "Co", "Co", "Co", "Co", "Co", "Co", "Co", "Co", "Co", "Co", "Co", "Co"], "cell": [[7.0276, 0.0, 0.0], [0.0, 7.857096, 0.0], [-1.7569, -0.78571, 17.805987]], "positions": [[1.717748, 3.133214, 14.070221], [3.510276, 4.606281, 14.637509], [1.693796, 6.257619, 15.549659], [1.765619, 3.947454, 16.319606], [3.510535, 5.494813, 17.046158], [5.270082, -0.772332, 17.875703], [1.753018, 1.604382, 0.878949], [3.509191, 3.152318, 1.586693], [3.511322, 0.848142, 2.408628], [1.752979, 2.421823, 3.280151], [3.5113, 3.976592, 3.777645], [1.623098, 5.417935, 12.891633], [1.725179, 3.101424, 11.864086], [3.509436, 4.621305, 11.355881], [3.510007, 2.296676, 10.468377], [1.761039, 3.914003, 9.624102], [1.753307, 1.554736, 8.872969], [3.509918, 3.108796, 8.150761], [1.760917, 4.744388, 7.308638], [1.748078, 2.386811, 6.448433], [3.510556, 3.939066, 5.94577], [3.509955, 1.557424, 4.857626], [3.509992, 7.11742, 14.017275], [5.375852, 0.852347, 14.754765], [3.510271, 2.340495, 15.492406], [3.510325, 0.059702, 16.414992], [5.271765, 1.58351, 17.081977], [-0.003811, 3.163754, 17.868116], [3.513525, 5.523105, 0.853017], [5.267946, 7.076316, 1.56343], [5.268005, 4.771419, 2.396834], [3.509938, 6.342703, 3.257072], [5.266427, 0.03645, 3.76903], [3.50984, 1.712963, 12.941048], [3.509782, 6.962666, 11.687328], [5.270043, 0.748324, 11.271457], [5.305306, 6.218717, 10.440232], [3.510141, 0.018882, 9.588316], [3.509767, 5.485238, 8.902864], [5.269127, 7.041152, 8.139698], [3.509526, 0.826861, 7.285035], [3.510566, 6.311504, 6.463847], [5.263979, 0.015315, 5.938905], [5.262491, 5.48455, 4.858088], [5.302689, 3.133198, 14.07021], [-0.003567, 4.701787, 14.687073], [5.327088, 6.258157, 15.548746], [5.254798, 3.947705, 16.319241], [-0.003809, 5.488548, 17.051212], [1.750538, -0.772817, 17.876315], [5.267634, 1.604631, 0.876432], [-0.002504, 3.152702, 1.587608], [-0.004588, 0.847424, 2.409193], [5.267592, 2.416148, 3.281606], [-0.004698, 3.976258, 3.781997], [5.395936, 5.417844, 12.891943], [5.294484, 3.101348, 11.864317], [-0.003805, 4.656996, 11.243662], [-0.004062, 2.289971, 10.456592], [5.258577, 3.913856, 9.62451], [5.266506, 1.554728, 8.872153], [-0.003782, 3.109559, 8.15568], [5.259493, 4.744418, 7.309285], [5.272353, 2.386235, 6.449364], [-0.003933, 3.946555, 5.951044], [-0.003243, 1.55167, 4.858292], [-0.00319, 7.073282, 14.0672], [1.644944, 0.852471, 14.755073], [-0.003513, 2.369579, 15.53362], [-0.003486, 0.013719, 16.376079], [1.748698, 1.582884, 17.082473], [3.510455, 3.153834, 17.857174], [-0.006894, 5.523359, 0.8523], [1.752619, 7.072693, 1.572382], [1.752314, 4.776107, 2.403097], [-0.003472, 6.34206, 3.261675], [1.754094, 0.04161, 3.769015], [-0.003167, 1.566407, 12.967616], [-0.004154, 7.06067, 11.858413], [1.749555, 0.748208, 11.27158], [1.714288, 6.218863, 10.440002], [-0.004097, -0.008278, 9.607494], [-0.003469, 5.473867, 8.846322], [1.750873, 7.041235, 8.139778], [-0.003236, 0.814125, 7.30388], [-0.00354, 6.315747, 6.444567], [1.756257, 0.013599, 5.938805], [1.75814, 5.486224, 4.858263]]}}, {"cell": "Σ5(210) tilt boundary with one Te", "site": "in place of one Co, 0.2 Å from site 2, 11 neighbours at 2.51–2.84 Å and the next at 3.17", "energy_from_the_grain_eV": -0.83, "dft_version": "0.2.0", "k_mesh": [5, 4, 2], "energy_eV": -453428.42928581143, "stress_GPa": [[-0.2004, -0.0097, -0.0011], [-0.0097, 1.199, -0.2009], [-0.0011, -0.2009, -1.9041]], "total_site_moment_bohr_magnetons": 168.7, "start_made_by": "relaxation in the learned potential PET-OMat", "start_angstrom": {"symbols": ["Co", "Co", "Co", "Co", "Co", "Co", "Co", "Co", "Co", "Co", "Co", "Co", "Co", "Co", "Co", "Co", "Co", "Co", "Co", "Co", "Co", "Co", "Co", "Co", "Co", "Co", "Co", "Co", "Co", "Co", "Co", "Co", "Co", "Co", "Co", "Co", "Co", "Co", "Co", "Co", "Co", "Co", "Co", "Co", "Co", "Co", "Co", "Co", "Co", "Co", "Co", "Co", "Co", "Co", "Co", "Co", "Co", "Te", "Co", "Co", "Co", "Co", "Co", "Co", "Co", "Co", "Co", "Co", "Co", "Co", "Co", "Co", "Co", "Co", "Co", "Co", "Co", "Co", "Co", "Co", "Co", "Co", "Co", "Co", "Co", "Co", "Co", "Co"], "cell": [[7.0276, 0.0, 0.0], [0.0, 7.857096, 0.0], [-1.7569, -0.78571, 17.805987]], "positions": [[1.761392, 3.123882, 14.099157], [3.509451, 4.674607, 14.709986], [1.759606, 6.255498, 15.518308], [1.751656, 3.930084, 16.329258], [3.508926, 5.487236, 17.055009], [5.267786, -0.786052, 17.848948], [1.752531, 1.579508, 0.83793], [3.509505, 3.127821, 1.549372], [3.509269, 0.824105, 2.381372], [1.753891, 2.395941, 3.232496], [3.509198, 3.958492, 3.753114], [1.883619, 5.548896, 13.075187], [1.865535, 3.073153, 11.9051], [3.508688, 4.717647, 11.272372], [3.510645, 2.312391, 10.427942], [1.806732, 3.923101, 9.604606], [1.749904, 1.567097, 8.883148], [3.510198, 3.125792, 8.143075], [1.766365, 4.754335, 7.297676], [1.74966, 2.389706, 6.456061], [3.511307, 3.936154, 5.922526], [3.51024, 1.551705, 4.846061], [3.510934, 7.073327, 14.109557], [5.286084, 0.743689, 14.623809], [3.509301, 2.305158, 15.480773], [3.50949, 0.009388, 16.323935], [5.269656, 1.553244, 17.026449], [-0.004649, 3.136048, 17.839732], [3.509252, 5.508714, 0.848064], [5.265167, 7.061625, 1.563066], [5.270026, 4.75123, 2.376087], [3.509702, 6.326185, 3.247975], [5.269225, 0.029287, 3.764061], [3.51094, 1.564902, 12.980612], [3.510696, 7.076173, 11.902266], [5.229947, 0.769808, 11.31838], [5.223274, 6.325726, 10.4461], [3.510781, 0.00423, 9.630119], [3.511047, 5.510633, 8.865168], [5.260893, 7.053935, 8.138419], [3.510843, 0.823943, 7.308538], [3.51058, 6.322399, 6.417664], [5.273574, 0.024985, 5.934141], [5.277508, 5.478158, 4.840298], [5.258109, 3.123394, 14.098901], [-0.003713, 4.686258, 14.710214], [5.259536, 6.25481, 15.519903], [5.267792, 3.92975, 16.327212], [-0.003301, 5.487544, 17.0454], [1.751373, -0.78594, 17.848745], [5.266598, 1.581183, 0.843033], [-0.004254, 3.130961, 1.553535], [-0.003494, 0.825885, 2.380605], [5.265281, 2.397445, 3.235829], [-0.003465, 3.950002, 3.768896], [5.136179, 5.546728, 13.075397], [5.155655, 3.074881, 11.904452], [-0.002602, 4.712359, 11.494803], [-0.003266, 2.232836, 10.500278], [5.214195, 3.923212, 9.604307], [5.271492, 1.567919, 8.882838], [-0.002927, 3.124481, 8.174525], [5.255554, 4.753904, 7.297884], [5.271167, 2.389667, 6.455907], [-0.002592, 3.944138, 5.949177], [-0.002702, 1.558512, 4.846792], [-0.005162, 7.007486, 14.09713], [1.732937, 0.742799, 14.619715], [-0.003862, 2.320082, 15.48392], [-0.004067, 0.005281, 16.304874], [1.749545, 1.552668, 17.024636], [3.509901, 3.13307, 17.83759], [-0.004044, 5.509737, 0.842899], [1.753802, 7.060112, 1.562198], [1.749328, 4.75129, 2.376966], [-0.004166, 6.323434, 3.231498], [1.750625, 0.028357, 3.763963], [-0.004919, 1.598835, 12.998598], [-0.002295, 7.257444, 11.918168], [1.790551, 0.769683, 11.318756], [1.798054, 6.326656, 10.444376], [-0.003396, 0.019896, 9.611361], [-0.00291, 5.52222, 8.798404], [1.760643, 7.054104, 8.137745], [-0.002806, 0.826114, 7.314233], [-0.003377, 6.318534, 6.463873], [1.748797, 0.025004, 5.933963], [1.743685, 5.478839, 4.840778]]}, "relaxed_by_dft_angstrom": {"symbols": ["Co", "Co", "Co", "Co", "Co", "Co", "Co", "Co", "Co", "Co", "Co", "Co", "Co", "Co", "Co", "Co", "Co", "Co", "Co", "Co", "Co", "Co", "Co", "Co", "Co", "Co", "Co", "Co", "Co", "Co", "Co", "Co", "Co", "Co", "Co", "Co", "Co", "Co", "Co", "Co", "Co", "Co", "Co", "Co", "Co", "Co", "Co", "Co", "Co", "Co", "Co", "Co", "Co", "Co", "Co", "Co", "Co", "Te", "Co", "Co", "Co", "Co", "Co", "Co", "Co", "Co", "Co", "Co", "Co", "Co", "Co", "Co", "Co", "Co", "Co", "Co", "Co", "Co", "Co", "Co", "Co", "Co", "Co", "Co", "Co", "Co", "Co", "Co"], "cell": [[7.0276, 0.0, 0.0], [0.0, 7.857096, 0.0], [-1.7569, -0.78571, 17.805987]], "positions": [[1.756974, 3.143937, 14.093058], [3.510206, 4.685216, 14.720129], [1.757242, 6.263838, 15.507088], [1.751614, 3.937461, 16.330084], [3.510086, 5.491538, 17.054214], [5.266738, -0.781024, 17.850794], [1.752438, 1.584705, 0.841166], [3.509435, 3.131756, 1.547801], [3.509354, 0.827219, 2.38412], [1.755835, 2.397244, 3.239202], [3.509914, 3.953683, 3.755136], [1.888125, 5.569476, 13.084601], [1.891919, 3.068616, 11.894302], [3.510269, 4.712018, 11.265286], [3.510443, 2.298328, 10.399979], [1.784087, 3.914804, 9.598503], [1.752269, 1.554968, 8.879661], [3.510631, 3.126217, 8.139151], [1.762477, 4.753144, 7.290505], [1.753192, 2.386312, 6.449836], [3.510806, 3.945434, 5.923011], [3.509908, 1.54329, 4.840818], [3.510145, 7.092352, 14.113185], [5.286958, 0.758824, 14.624779], [3.509498, 2.31845, 15.470204], [3.510068, 0.019747, 16.329745], [5.268528, 1.558526, 17.028539], [-0.004086, 3.142009, 17.843011], [3.508994, 5.514141, 0.848307], [5.266358, 7.06394, 1.561548], [5.268447, 4.753978, 2.382743], [3.510557, 6.32717, 3.247643], [5.268072, 0.02787, 3.763559], [3.50998, 1.550278, 13.002773], [3.509568, 7.061677, 11.89569], [5.215549, 0.763662, 11.306503], [5.234923, 6.301726, 10.443683], [3.510309, -0.014366, 9.620771], [3.510157, 5.494199, 8.867341], [5.259023, 7.047935, 8.135728], [3.510133, 0.819207, 7.304406], [3.510603, 6.322945, 6.42421], [5.278226, 0.017738, 5.932653], [5.278514, 5.476319, 4.840792], [5.262755, 3.143613, 14.093055], [-0.003882, 4.689049, 14.717456], [5.262778, 6.264163, 15.507052], [5.267971, 3.937252, 16.329707], [-0.004129, 5.493195, 17.046749], [1.753327, -0.781153, 17.850155], [5.267523, 1.585958, 0.845948], [-0.003638, 3.133236, 1.551279], [-0.003182, 0.829002, 2.38719], [5.263929, 2.397416, 3.239584], [-0.003861, 3.94787, 3.764493], [5.131586, 5.569879, 13.084774], [5.128718, 3.068679, 11.89432], [-0.003712, 4.676485, 11.546524], [-0.003618, 2.227571, 10.506165], [5.236703, 3.914849, 9.599093], [5.268398, 1.554729, 8.879273], [-0.003409, 3.116145, 8.156321], [5.258469, 4.752905, 7.291728], [5.268105, 2.386259, 6.449738], [-0.003462, 3.947955, 5.94451], [-0.00291, 1.56203, 4.844674], [-0.003996, 7.032527, 14.1009], [1.732969, 0.758579, 14.624376], [-0.003814, 2.330262, 15.481564], [-0.003891, 0.010318, 16.31584], [1.751327, 1.557692, 17.027152], [3.509849, 3.137795, 17.837492], [-0.003103, 5.514392, 0.846543], [1.753686, 7.062498, 1.559838], [1.751393, 4.754699, 2.384351], [-0.004327, 6.32706, 3.239282], [1.752178, 0.026622, 3.762279], [-0.003824, 1.599878, 12.994027], [-0.003289, 7.248284, 11.914748], [1.804936, 0.764204, 11.305103], [1.785418, 6.301762, 10.443265], [-0.003581, 0.011129, 9.61416], [-0.003016, 5.505599, 8.828164], [1.761829, 7.048242, 8.135717], [-0.003032, 0.820622, 7.31481], [-0.003378, 6.31628, 6.47121], [1.742445, 0.017102, 5.931586], [1.74213, 5.476317, 4.839737]]}}, {"cell": "clean Σ5(310) tilt boundary", "dft_version": "0.2.0", "k_mesh": [5, 4, 2], "energy_eV": -492618.604804432, "stress_GPa": [[0.0488, 0.0481, -0.0132], [0.0481, 1.1617, 0.0395], [-0.0132, 0.0395, 0.5342]], "total_site_moment_bohr_magnetons": 187.54, "start_made_by": "relaxation in the learned potential PET-OMat", "start_angstrom": {"symbols": ["Co", "Co", "Co", "Co", "Co", "Co", "Co", "Co", "Co", "Co", "Co", "Co", "Co", "Co", "Co", "Co", "Co", "Co", "Co", "Co", "Co", "Co", "Co", "Co", "Co", "Co", "Co", "Co", "Co", "Co", "Co", "Co", "Co", "Co", "Co", "Co", "Co", "Co", "Co", "Co", "Co", "Co", "Co", "Co", "Co", "Co", "Co", "Co", "Co", "Co", "Co", "Co", "Co", "Co", "Co", "Co", "Co", "Co", "Co", "Co", "Co", "Co", "Co", "Co", "Co", "Co", "Co", "Co", "Co", "Co", "Co", "Co", "Co", "Co", "Co", "Co", "Co", "Co", "Co", "Co", "Co", "Co", "Co", "Co", "Co", "Co", "Co", "Co", "Co", "Co", "Co", "Co", "Co", "Co", "Co", "Co"], "cell": [[3.5138, 5.555806, 0.0], [-7.0276, 5.555806, 0.0], [0.0, 1.111161, 18.178242]], "positions": [[-2.636704, 10.810594, 14.196378], [-0.879789, 6.961, 14.578898], [-2.636742, 8.63243, 15.111154], [-4.393464, 4.709042, 15.663759], [-6.150515, 6.427801, 16.287619], [-0.879741, 8.071929, 16.793511], [-2.636578, 9.732866, 17.362056], [-4.393451, 5.840292, 17.896879], [-2.637217, 6.413641, 0.308053], [-0.88029, 8.076872, 0.842876], [-2.637127, 9.737809, 1.411421], [-0.880153, 5.826131, 1.917313], [-2.637203, 7.544891, 2.541173], [-0.880126, 9.177308, 3.093778], [-6.150879, 5.292933, 3.626034], [-0.880163, 6.999144, 4.008554], [-2.636998, 7.456499, 13.091003], [-0.879883, 9.191153, 13.092301], [-2.636728, 10.813626, 11.986656], [-0.880039, 6.962441, 11.600728], [-2.63668, 8.631593, 11.071899], [-4.393859, 4.705992, 10.527777], [-2.637061, 6.431985, 9.886999], [-0.880114, 8.075699, 9.394376], [-2.636754, 9.734039, 8.810556], [-4.393606, 5.821948, 8.317933], [-2.636809, 7.547941, 7.677155], [-0.880188, 9.178145, 7.133033], [-6.150629, 5.291491, 6.604204], [-0.88014, 6.996112, 6.218275], [-2.636985, 8.618585, 5.112631], [-4.39367, 4.797433, 5.113929], [0.877096, 5.254789, 14.196378], [-4.393589, 6.961, 14.578898], [0.877058, 3.076624, 15.111154], [-4.393464, 10.264847, 15.663759], [0.877085, 6.427801, 16.287619], [-4.393541, 8.071929, 16.793511], [0.877222, 4.177061, 17.362056], [2.634149, 5.840292, 17.896879], [-6.151017, 6.413641, 0.308053], [-4.39409, 8.076872, 0.842876], [0.876673, 4.182003, 1.411421], [-4.393953, 5.826131, 1.917313], [0.876597, 1.989085, 2.541173], [-4.393926, 9.177308, 3.093778], [0.876721, 5.292933, 3.626034], [-4.393963, 6.999144, 4.008554], [-6.150798, 7.456499, 13.091003], [-4.393683, 9.191153, 13.092301], [0.877072, 5.257821, 11.986656], [-4.393839, 6.962441, 11.600728], [0.87712, 3.075787, 11.071899], [-4.393859, 10.261798, 10.527777], [-6.150861, 6.431985, 9.886999], [-4.393914, 8.075699, 9.394376], [0.877046, 4.178233, 8.810556], [2.633994, 5.821948, 8.317933], [0.876991, 1.992135, 7.677155], [-4.393988, 9.178145, 7.133033], [0.876971, 5.291491, 6.604204], [-4.39394, 6.996112, 6.218275], [0.876815, 3.062779, 5.112631], [2.63393, 4.797433, 5.113929], [-2.636704, 5.254789, 14.196378], [2.634011, 6.961, 14.578898], [-2.636742, 3.076624, 15.111154], [-0.879664, 4.709042, 15.663759], [-2.636715, 6.427801, 16.287619], [-0.879741, 2.516124, 16.793511], [-2.636578, 4.177061, 17.362056], [-0.879651, 5.840292, 17.896879], [0.876583, 6.413641, 0.308053], [-0.88029, 2.521066, 0.842876], [-2.637127, 4.182003, 1.411421], [2.633647, 5.826131, 1.917313], [0.876597, 7.544891, 2.541173], [-0.880126, 3.621503, 3.093778], [-2.637079, 5.292933, 3.626034], [-0.880163, 1.443338, 4.008554], [0.876802, 7.456499, 13.091003], [-0.879883, 3.635347, 13.092301], [-2.636728, 5.257821, 11.986656], [2.633761, 6.962441, 11.600728], [-2.63668, 3.075787, 11.071899], [-0.880059, 4.705992, 10.527777], [0.876739, 6.431985, 9.886999], [-0.880114, 2.519893, 9.394376], [-2.636754, 4.178233, 8.810556], [-0.879806, 5.821948, 8.317933], [0.876991, 7.547941, 7.677155], [-0.880188, 3.62234, 7.133033], [-2.636829, 5.291491, 6.604204], [-0.88014, 1.440306, 6.218275], [-2.636985, 3.062779, 5.112631], [-0.87987, 4.797433, 5.113929]]}, "relaxed_by_dft_angstrom": {"symbols": ["Co", "Co", "Co", "Co", "Co", "Co", "Co", "Co", "Co", "Co", "Co", "Co", "Co", "Co", "Co", "Co", "Co", "Co", "Co", "Co", "Co", "Co", "Co", "Co", "Co", "Co", "Co", "Co", "Co", "Co", "Co", "Co", "Co", "Co", "Co", "Co", "Co", "Co", "Co", "Co", "Co", "Co", "Co", "Co", "Co", "Co", "Co", "Co", "Co", "Co", "Co", "Co", "Co", "Co", "Co", "Co", "Co", "Co", "Co", "Co", "Co", "Co", "Co", "Co", "Co", "Co", "Co", "Co", "Co", "Co", "Co", "Co", "Co", "Co", "Co", "Co", "Co", "Co", "Co", "Co", "Co", "Co", "Co", "Co", "Co", "Co", "Co", "Co", "Co", "Co", "Co", "Co", "Co", "Co", "Co", "Co"], "cell": [[3.5138, 5.555806, 0.0], [-7.0276, 5.555806, 0.0], [0.0, 1.111161, 18.178242]], "positions": [[-2.636446, 10.809522, 14.195969], [-0.879503, 6.940236, 14.581838], [-2.636291, 8.62345, 15.123669], [-4.393398, 4.700156, 15.673595], [-6.150312, 6.422511, 16.290955], [-0.879608, 8.066246, 16.784538], [-2.636683, 9.733011, 17.356532], [-4.393758, 5.841734, 17.901857], [-2.63691, 6.412199, 0.303075], [-0.880185, 8.076727, 0.8484], [-2.63726, 9.743492, 1.420394], [-0.880355, 5.831422, 1.913977], [-2.63727, 7.553777, 2.531337], [-0.880577, 9.186288, 3.081263], [-6.151165, 5.313697, 3.623094], [-0.880422, 7.000217, 4.008963], [-2.636435, 7.434305, 13.09108], [-0.879287, 9.23445, 13.08801], [-2.636367, 10.818494, 11.985196], [-0.879501, 6.948737, 11.59576], [-2.636293, 8.628003, 11.05985], [-4.393476, 4.69969, 10.51775], [-2.636699, 6.430099, 9.886192], [-0.87992, 8.073597, 9.393431], [-2.636948, 9.736141, 8.811501], [-4.393969, 5.823833, 8.31874], [-2.637192, 7.554242, 7.687182], [-0.880575, 9.181736, 7.145081], [-6.151167, 5.305195, 6.609172], [-0.8805, 6.991244, 6.219736], [-2.637581, 8.575288, 5.116922], [-4.394232, 4.819628, 5.113852], [0.877354, 5.253716, 14.195969], [-4.393303, 6.940236, 14.581838], [0.877509, 3.067644, 15.123669], [-4.393398, 10.255962, 15.673595], [0.877288, 6.422511, 16.290955], [-4.393408, 8.066246, 16.784538], [0.877117, 4.177205, 17.356532], [2.633842, 5.841734, 17.901857], [-6.15071, 6.412199, 0.303075], [-4.393985, 8.076727, 0.8484], [0.87654, 4.187686, 1.420394], [-4.394155, 5.831422, 1.913977], [0.87653, 1.997971, 2.531337], [-4.394377, 9.186288, 3.081263], [0.876435, 5.313697, 3.623094], [-4.394222, 7.000217, 4.008963], [-6.150235, 7.434305, 13.09108], [-4.393087, 9.23445, 13.08801], [0.877433, 5.262688, 11.985196], [-4.393301, 6.948737, 11.59576], [0.877507, 3.072197, 11.05985], [-4.393476, 10.255496, 10.51775], [-6.150499, 6.430099, 9.886192], [-4.39372, 8.073597, 9.393431], [0.876852, 4.180335, 8.811501], [2.633631, 5.823833, 8.31874], [0.876608, 1.998436, 7.687182], [-4.394375, 9.181736, 7.145081], [0.876433, 5.305195, 6.609172], [-4.3943, 6.991244, 6.219736], [0.876219, 3.019482, 5.116922], [2.633368, 4.819628, 5.113852], [-2.636446, 5.253716, 14.195969], [2.634297, 6.940236, 14.581838], [-2.636291, 3.067644, 15.123669], [-0.879598, 4.700156, 15.673595], [-2.636512, 6.422511, 16.290955], [-0.879608, 2.51044, 16.784538], [-2.636683, 4.177205, 17.356532], [-0.879958, 5.841734, 17.901857], [0.87689, 6.412199, 0.303075], [-0.880185, 2.520921, 0.8484], [-2.63726, 4.187686, 1.420394], [2.633445, 5.831422, 1.913977], [0.87653, 7.553777, 2.531337], [-0.880577, 3.630482, 3.081263], [-2.637365, 5.313697, 3.623094], [-0.880422, 1.444411, 4.008963], [0.877365, 7.434305, 13.09108], [-0.879287, 3.678644, 13.08801], [-2.636367, 5.262688, 11.985196], [2.634299, 6.948737, 11.59576], [-2.636293, 3.072197, 11.05985], [-0.879676, 4.69969, 10.51775], [0.877101, 6.430099, 9.886192], [-0.87992, 2.517791, 9.393431], [-2.636948, 4.180335, 8.811501], [-0.880169, 5.823833, 8.31874], [0.876608, 7.554242, 7.687182], [-0.880575, 3.62593, 7.145081], [-2.637367, 5.305195, 6.609172], [-0.8805, 1.435438, 6.219736], [-2.637581, 3.019482, 5.116922], [-0.880432, 4.819628, 5.113852]]}}, {"cell": "Σ5(310) tilt boundary with one Te", "site": "in place of one Co, 0.1 Å from site 2, 14 neighbours at 2.56–2.97 Å and the next at 3.48", "energy_from_the_grain_eV": -1.007, "dft_version": "0.2.0", "k_mesh": [5, 4, 2], "energy_eV": -494480.7841551862, "stress_GPa": [[-1.634, 0.0518, -0.0185], [0.0518, -0.5902, -0.0447], [-0.0185, -0.0447, -1.4524]], "total_site_moment_bohr_magnetons": 184.67, "start_made_by": "relaxation in the learned potential PET-OMat", "start_angstrom": {"symbols": ["Co", "Co", "Co", "Co", "Co", "Co", "Co", "Co", "Co", "Co", "Co", "Co", "Co", "Co", "Co", "Co", "Co", "Co", "Co", "Co", "Co", "Co", "Co", "Co", "Co", "Co", "Co", "Co", "Co", "Co", "Co", "Co", "Co", "Co", "Co", "Co", "Co", "Co", "Co", "Co", "Co", "Co", "Co", "Co", "Co", "Co", "Co", "Co", "Co", "Co", "Co", "Co", "Co", "Co", "Co", "Co", "Co", "Co", "Co", "Co", "Co", "Co", "Co", "Co", "Co", "Co", "Co", "Co", "Co", "Co", "Co", "Co", "Co", "Co", "Co", "Co", "Co", "Co", "Co", "Co", "Co", "Te", "Co", "Co", "Co", "Co", "Co", "Co", "Co", "Co", "Co", "Co", "Co", "Co", "Co", "Co"], "cell": [[3.5138, 5.555806, 0.0], [-7.0276, 5.555806, 0.0], [0.0, 1.111161, 18.178242]], "positions": [[-2.631042, 10.797671, 14.205152], [-0.871869, 6.936386, 14.594846], [-2.6368, 8.612171, 15.141224], [-4.416898, 4.701001, 15.724686], [-6.130549, 6.411396, 16.332606], [-0.887857, 8.057464, 16.811732], [-2.634645, 9.722907, 17.396224], [-4.392365, 5.840145, 17.940965], [-2.637444, 6.407597, 0.337612], [-0.882335, 8.07408, 0.874718], [-2.636168, 9.748417, 1.44252], [-0.879521, 5.836143, 1.937], [-2.637806, 7.562407, 2.546957], [-0.881494, 9.193852, 3.093059], [-6.152339, 5.32566, 3.633157], [-0.879768, 7.010846, 4.010542], [-2.634642, 7.435013, 13.095869], [-0.888585, 9.206488, 13.092657], [-2.631021, 10.807771, 11.987537], [-0.8714, 6.947522, 11.592403], [-2.635644, 8.618047, 11.052007], [-4.418092, 4.702918, 10.476777], [-2.645124, 6.435019, 9.866876], [-0.889321, 8.067711, 9.375457], [-2.633909, 9.731273, 8.7811], [-4.390097, 5.825403, 8.28824], [-2.636155, 7.55552, 7.660087], [-0.881446, 9.184409, 7.127054], [-6.151516, 5.315751, 6.594217], [-0.875248, 6.999952, 6.20917], [-2.636881, 8.582995, 5.114689], [-4.397164, 4.830003, 5.110614], [0.951211, 5.288384, 14.23173], [-4.408872, 6.938981, 14.585499], [0.942732, 3.060314, 15.20742], [-4.365101, 10.253355, 15.731073], [0.870227, 6.413333, 16.345076], [-4.389125, 8.057225, 16.816913], [0.885713, 4.179337, 17.398971], [2.642003, 5.848471, 17.933258], [-6.14804, 6.416032, 0.328737], [-4.390613, 8.07963, 0.87292], [0.878975, 4.195278, 1.441533], [-4.394507, 5.836773, 1.935109], [0.877511, 2.008616, 2.545143], [-4.393081, 9.195333, 3.092447], [0.879022, 5.325085, 3.63276], [-4.394457, 7.011639, 4.011421], [-6.197613, 7.408123, 13.0948], [-4.385623, 9.207896, 13.092337], [0.954032, 5.299611, 11.959683], [-4.408705, 6.950595, 11.599441], [0.94203, 3.067949, 10.984971], [-4.36349, 10.253827, 10.470771], [-6.129466, 6.422383, 9.854552], [-4.387356, 8.067753, 9.370257], [0.8855, 4.188108, 8.779301], [2.642772, 5.83462, 8.297851], [0.878546, 2.007865, 7.67241], [-4.390304, 9.188661, 7.13034], [0.879332, 5.317632, 6.594721], [-4.39652, 7.002151, 6.21103], [0.878103, 3.02908, 5.114308], [2.633997, 4.830809, 5.112163], [-2.711614, 5.282607, 14.230725], [2.647082, 6.872788, 14.703353], [-2.69936, 3.049454, 15.208814], [-0.882378, 4.749571, 15.776249], [-2.646404, 6.424908, 16.320728], [-0.874624, 2.521182, 16.812731], [-2.646179, 4.179836, 17.396165], [-0.887631, 5.840475, 17.937192], [0.876681, 6.41665, 0.32978], [-0.880083, 2.524029, 0.871947], [-2.63824, 4.190244, 1.447223], [2.635051, 5.838852, 1.93123], [0.877879, 7.562477, 2.547875], [-0.878239, 3.638369, 3.091877], [-2.637589, 5.324121, 3.636208], [-0.878123, 1.455353, 4.012444], [0.922994, 7.423738, 13.095127], [-0.87544, 3.829788, 13.093178], [-2.711918, 5.29324, 11.960232], [2.647093, 6.884949, 11.479268], [-2.698147, 3.056888, 10.983576], [-0.881217, 4.749828, 10.431872], [0.868718, 6.424381, 9.841732], [-0.874469, 2.533025, 9.374167], [-2.645019, 4.187528, 8.782036], [-0.88985, 5.824795, 8.291184], [0.877537, 7.564268, 7.671133], [-0.879485, 3.633211, 7.129704], [-2.638247, 5.312589, 6.585548], [-0.878364, 1.446723, 6.213826], [-2.63646, 3.028699, 5.110889], [-0.876676, 4.829456, 5.110808]]}, "relaxed_by_dft_angstrom": {"symbols": ["Co", "Co", "Co", "Co", "Co", "Co", "Co", "Co", "Co", "Co", "Co", "Co", "Co", "Co", "Co", "Co", "Co", "Co", "Co", "Co", "Co", "Co", "Co", "Co", "Co", "Co", "Co", "Co", "Co", "Co", "Co", "Co", "Co", "Co", "Co", "Co", "Co", "Co", "Co", "Co", "Co", "Co", "Co", "Co", "Co", "Co", "Co", "Co", "Co", "Co", "Co", "Co", "Co", "Co", "Co", "Co", "Co", "Co", "Co", "Co", "Co", "Co", "Co", "Co", "Co", "Co", "Co", "Co", "Co", "Co", "Co", "Co", "Co", "Co", "Co", "Co", "Co", "Co", "Co", "Co", "Co", "Te", "Co", "Co", "Co", "Co", "Co", "Co", "Co", "Co", "Co", "Co", "Co", "Co", "Co", "Co"], "cell": [[3.5138, 5.555806, 0.0], [-7.0276, 5.555806, 0.0], [0.0, 1.111161, 18.178242]], "positions": [[-2.618898, 10.803226, 14.207833], [-0.869549, 6.952134, 14.589548], [-2.63499, 8.613575, 15.146246], [-4.419371, 4.696494, 15.728967], [-6.130178, 6.412127, 16.337044], [-0.891317, 8.054619, 16.8163], [-2.633712, 9.723719, 17.403854], [-4.38965, 5.840916, 17.940843], [-2.636702, 6.407511, 0.337106], [-0.879239, 8.074382, 0.876378], [-2.635855, 9.748441, 1.443946], [-0.878903, 5.834589, 1.933848], [-2.636661, 7.560552, 2.549579], [-0.882852, 9.192907, 3.096616], [-6.152597, 5.325558, 3.632834], [-0.879833, 7.009523, 4.011554], [-2.649253, 7.434204, 13.096621], [-0.910662, 9.19065, 13.093952], [-2.617085, 10.810682, 11.984203], [-0.870825, 6.956405, 11.60106], [-2.633814, 8.615254, 11.046738], [-4.42189, 4.693211, 10.468225], [-2.643276, 6.42845, 9.873155], [-0.893006, 8.06204, 9.37067], [-2.632547, 9.730179, 8.77171], [-4.386747, 5.826035, 8.286505], [-2.634629, 7.553547, 7.659309], [-0.87764, 9.185479, 7.123787], [-6.15126, 5.314369, 6.596567], [-0.874079, 7.002245, 6.212098], [-2.636863, 8.584178, 5.112932], [-4.397908, 4.835484, 5.110162], [0.965787, 5.28242, 14.231567], [-4.415451, 6.963152, 14.595573], [0.929578, 3.066005, 15.206463], [-4.360852, 10.246802, 15.726477], [0.869881, 6.410175, 16.330691], [-4.385123, 8.061188, 16.828598], [0.883724, 4.183131, 17.396832], [2.64062, 5.847398, 17.931554], [-6.148175, 6.41772, 0.33068], [-4.392057, 8.079716, 0.877544], [0.878495, 4.193657, 1.442393], [-4.394183, 5.836936, 1.935128], [0.876451, 2.009241, 2.548325], [-4.392201, 9.194907, 3.096011], [0.879588, 5.321742, 3.631437], [-4.394453, 7.012396, 4.011352], [-6.190909, 7.433294, 13.094823], [-4.356412, 9.223845, 13.093094], [0.968068, 5.289529, 11.957556], [-4.414769, 6.970586, 11.592281], [0.929711, 3.068644, 10.982613], [-4.356993, 10.243462, 10.474204], [-6.127962, 6.419711, 9.850226], [-4.383623, 8.069063, 9.358435], [0.882013, 4.188626, 8.781512], [2.640237, 5.830944, 8.300582], [0.877669, 2.007845, 7.671], [-4.392953, 9.188303, 7.125355], [0.87894, 5.313802, 6.597201], [-4.397365, 7.005769, 6.211926], [0.87643, 3.029788, 5.11263], [2.634649, 4.834185, 5.112206], [-2.742244, 5.2825, 14.232312], [2.657821, 6.874138, 14.690196], [-2.69087, 3.049675, 15.205109], [-0.88482, 4.743702, 15.743355], [-2.644693, 6.422224, 16.314021], [-0.875409, 2.519571, 16.82246], [-2.644469, 4.180653, 17.39456], [-0.887655, 5.839459, 17.932855], [0.876249, 6.41432, 0.326855], [-0.880308, 2.525846, 0.872688], [-2.637803, 4.188594, 1.447526], [2.634185, 5.838446, 1.931391], [0.877924, 7.561012, 2.549933], [-0.878515, 3.63808, 3.095444], [-2.637175, 5.320962, 3.633113], [-0.879462, 1.455375, 4.013826], [0.943863, 7.444621, 13.094196], [-0.884927, 3.815652, 13.09041], [-2.746585, 5.289536, 11.957349], [2.65866, 6.878681, 11.496785], [-2.692162, 3.052038, 10.982912], [-0.886412, 4.741455, 10.457848], [0.866529, 6.416385, 9.855839], [-0.876008, 2.525617, 9.365716], [-2.644338, 4.18662, 8.781343], [-0.889949, 5.822525, 8.294263], [0.875535, 7.560755, 7.675006], [-0.881349, 3.634568, 7.12898], [-2.636731, 5.312126, 6.585601], [-0.881525, 1.448911, 6.216133], [-2.637092, 3.029041, 5.110164], [-0.875865, 4.833052, 5.110871]]}}, {"cell": "Σ5(310) tilt boundary with one Te", "site": "in place of one Co, 0.1 Å from site 3, with like sites only 2.21 Å apart, 10 neighbours at 2.36–2.76 Å and the next at 3.41", "energy_from_the_grain_eV": -0.909, "dft_version": "0.2.0", "k_mesh": [5, 4, 2], "energy_eV": -494480.66057539266, "stress_GPa": [[-1.7841, 0.0558, -0.0332], [0.0558, -0.8741, -0.0186], [-0.0332, -0.0186, -1.893]], "total_site_moment_bohr_magnetons": 184.4, "start_made_by": "relaxation in the learned potential PET-OMat", "start_angstrom": {"symbols": ["Co", "Co", "Co", "Co", "Co", "Co", "Co", "Co", "Co", "Co", "Co", "Co", "Co", "Co", "Co", "Co", "Co", "Co", "Co", "Co", "Co", "Co", "Co", "Co", "Co", "Co", "Co", "Co", "Co", "Co", "Co", "Co", "Co", "Co", "Co", "Co", "Co", "Co", "Co", "Co", "Co", "Co", "Co", "Co", "Co", "Co", "Co", "Co", "Co", "Co", "Co", "Co", "Co", "Co", "Co", "Co", "Co", "Co", "Co", "Co", "Co", "Co", "Co", "Co", "Te", "Co", "Co", "Co", "Co", "Co", "Co", "Co", "Co", "Co", "Co", "Co", "Co", "Co", "Co", "Co", "Co", "Co", "Co", "Co", "Co", "Co", "Co", "Co", "Co", "Co", "Co", "Co", "Co", "Co", "Co", "Co"], "cell": [[3.5138, 5.555806, 0.0], [-7.0276, 5.555806, 0.0], [0.0, 1.111161, 18.178242]], "positions": [[-2.614887, 10.801736, 14.203225], [-0.838699, 7.015395, 14.633686], [-2.633343, 8.623132, 15.137812], [-4.459068, 4.691585, 15.818403], [-6.166753, 6.41172, 16.326835], [-0.875335, 8.056194, 16.838853], [-2.650605, 9.719109, 17.392354], [-4.408245, 5.845645, 17.950729], [-2.642058, 6.409824, 0.345612], [-0.883161, 8.079593, 0.880334], [-2.639814, 9.741492, 1.454077], [-0.876214, 5.842048, 1.943821], [-2.6343, 7.566898, 2.566232], [-0.876221, 9.195365, 3.100411], [-6.151752, 5.324211, 3.641087], [-0.871689, 7.013549, 4.017872], [-2.677311, 7.450278, 13.05974], [-0.96389, 9.144529, 12.961761], [-2.626614, 10.819374, 11.976384], [-0.878973, 6.964328, 11.543168], [-2.644084, 8.631422, 11.027103], [-4.4266, 4.699708, 10.459079], [-2.63411, 6.466205, 9.810121], [-0.873822, 8.08458, 9.363633], [-2.64759, 9.74127, 8.781906], [-4.4033, 5.836329, 8.291698], [-2.63607, 7.582186, 7.641932], [-0.870741, 9.199496, 7.135075], [-6.154487, 5.316187, 6.594563], [-0.867721, 7.011377, 6.215189], [-2.636743, 8.587077, 5.115315], [-4.391905, 4.834806, 5.116666], [0.867324, 5.263125, 14.205038], [-4.44848, 7.026574, 14.671457], [0.855949, 3.066445, 15.127144], [-4.393593, 10.243268, 15.680316], [0.900388, 6.398031, 16.335302], [-4.407987, 8.073096, 16.836802], [0.885794, 4.162768, 17.395564], [2.637432, 5.824333, 17.943256], [-6.151478, 6.406076, 0.345516], [-4.394783, 8.071166, 0.900779], [0.881488, 4.190455, 1.450682], [-4.395494, 5.834007, 1.949144], [0.873071, 2.006832, 2.555672], [-4.396021, 9.194962, 3.103418], [0.875455, 5.326753, 3.638193], [-4.396705, 7.012385, 4.01686], [-6.105356, 7.406854, 13.075019], [-4.402643, 9.255671, 13.09022], [0.872639, 5.279858, 11.983754], [-4.400621, 6.967781, 11.508586], [0.876391, 3.079995, 11.037375], [-4.396127, 10.258472, 10.506447], [-6.163273, 6.431425, 9.862091], [-4.402235, 8.088877, 9.351788], [0.882018, 4.18955, 8.788418], [2.632013, 5.828743, 8.300864], [0.871189, 2.009466, 7.672965], [-4.402643, 9.193873, 7.120732], [0.877277, 5.324023, 6.595239], [-4.40235, 7.004705, 6.214214], [0.876734, 3.032853, 5.11832], [2.631691, 4.839055, 5.113293], [-2.645648, 5.183359, 14.155523], [2.653148, 6.912429, 14.570406], [-2.605442, 2.946603, 15.247715], [-0.81246, 4.709799, 15.814968], [-2.639345, 6.456871, 16.401682], [-0.861323, 2.496517, 16.823974], [-2.630486, 4.179233, 17.417371], [-0.866242, 5.844434, 17.956549], [0.887333, 6.412976, 0.334549], [-0.873607, 2.522019, 0.877046], [-2.635659, 4.194784, 1.450856], [2.63429, 5.83345, 1.94045], [0.879899, 7.564592, 2.546049], [-0.879542, 3.642379, 3.098186], [-2.634134, 5.328792, 3.641022], [-0.883114, 1.45907, 4.017571], [0.876248, 7.442965, 13.084418], [-0.781538, 3.5845, 12.985296], [-2.642068, 5.285542, 11.799252], [2.641666, 6.940814, 11.581872], [-2.624687, 3.058919, 11.037252], [-0.844788, 4.70673, 10.468242], [0.888356, 6.434306, 9.868094], [-0.875373, 2.524212, 9.378141], [-2.63023, 4.198514, 8.80013], [-0.868028, 5.839301, 8.291825], [0.883395, 7.572425, 7.680313], [-0.879317, 3.640728, 7.139093], [-2.634237, 5.326469, 6.601737], [-0.881414, 1.451315, 6.217881], [-2.635753, 3.035976, 5.120193], [-0.879903, 4.834659, 5.118715]]}, "relaxed_by_dft_angstrom": {"symbols": ["Co", "Co", "Co", "Co", "Co", "Co", "Co", "Co", "Co", "Co", "Co", "Co", "Co", "Co", "Co", "Co", "Co", "Co", "Co", "Co", "Co", "Co", "Co", "Co", "Co", "Co", "Co", "Co", "Co", "Co", "Co", "Co", "Co", "Co", "Co", "Co", "Co", "Co", "Co", "Co", "Co", "Co", "Co", "Co", "Co", "Co", "Co", "Co", "Co", "Co", "Co", "Co", "Co", "Co", "Co", "Co", "Co", "Co", "Co", "Co", "Co", "Co", "Co", "Co", "Te", "Co", "Co", "Co", "Co", "Co", "Co", "Co", "Co", "Co", "Co", "Co", "Co", "Co", "Co", "Co", "Co", "Co", "Co", "Co", "Co", "Co", "Co", "Co", "Co", "Co", "Co", "Co", "Co", "Co", "Co", "Co"], "cell": [[3.5138, 5.555806, 0.0], [-7.0276, 5.555806, 0.0], [0.0, 1.111161, 18.178242]], "positions": [[-2.601027, 10.796562, 14.209425], [-0.848308, 7.047464, 14.649694], [-2.642002, 8.63444, 15.134011], [-4.448226, 4.692783, 15.808546], [-6.165612, 6.418673, 16.327603], [-0.87227, 8.059991, 16.859133], [-2.651455, 9.720661, 17.394541], [-4.407826, 5.845202, 17.948132], [-2.64423, 6.413013, 0.345334], [-0.883677, 8.083647, 0.885174], [-2.64056, 9.741777, 1.456874], [-0.875648, 5.843072, 1.944007], [-2.636222, 7.564021, 2.56391], [-0.8801, 9.19791, 3.105634], [-6.15081, 5.323307, 3.64242], [-0.874426, 7.017033, 4.019256], [-2.696712, 7.443508, 13.067458], [-0.996076, 9.117534, 12.923346], [-2.654844, 10.807276, 11.970641], [-0.881448, 6.975245, 11.556076], [-2.67095, 8.614165, 11.022081], [-4.449304, 4.68178, 10.469111], [-2.635905, 6.463453, 9.813924], [-0.881845, 8.077622, 9.359582], [-2.653319, 9.734186, 8.775502], [-4.404467, 5.828585, 8.294082], [-2.637563, 7.577043, 7.64261], [-0.870892, 9.199141, 7.137105], [-6.154478, 5.311853, 6.594307], [-0.866514, 7.013855, 6.217838], [-2.63681, 8.586175, 5.110678], [-4.389624, 4.836048, 5.119741], [0.855541, 5.291285, 14.210579], [-4.438265, 7.034057, 14.696161], [0.859755, 3.080098, 15.123219], [-4.395864, 10.249274, 15.678827], [0.899302, 6.403636, 16.34149], [-4.415551, 8.082677, 16.85041], [0.883534, 4.169377, 17.396694], [2.640127, 5.829737, 17.942322], [-6.149824, 6.408633, 0.347636], [-4.396506, 8.078158, 0.902832], [0.882633, 4.190611, 1.45302], [-4.397226, 5.83608, 1.948715], [0.876041, 2.007238, 2.564538], [-4.394711, 9.19506, 3.109339], [0.875435, 5.326622, 3.636705], [-4.393455, 7.012281, 4.020803], [-6.085982, 7.379752, 13.079143], [-4.420042, 9.260703, 13.095259], [0.89741, 5.298132, 11.98353], [-4.406064, 6.953105, 11.508199], [0.896664, 3.075531, 11.035304], [-4.399857, 10.265776, 10.480016], [-6.164077, 6.425141, 9.855939], [-4.407344, 8.080133, 9.344857], [0.883601, 4.185169, 8.776995], [2.631928, 5.830092, 8.290948], [0.868935, 2.00413, 7.666548], [-4.404013, 9.191189, 7.112607], [0.87584, 5.323419, 6.595682], [-4.403504, 7.002977, 6.217689], [0.873316, 3.035089, 5.114715], [2.629497, 4.845847, 5.113557], [-2.647279, 5.161732, 14.131758], [2.655279, 6.915655, 14.57206], [-2.596567, 2.946458, 15.259833], [-0.822821, 4.726398, 15.798809], [-2.638437, 6.455414, 16.388872], [-0.854773, 2.504478, 16.833187], [-2.627266, 4.181642, 17.429289], [-0.868319, 5.845249, 17.956619], [0.888765, 6.41253, 0.338194], [-0.869459, 2.524492, 0.884312], [-2.635867, 4.196617, 1.452243], [2.6361, 5.832894, 1.943602], [0.878882, 7.568548, 2.553368], [-0.877791, 3.644083, 3.104242], [-2.634487, 5.326262, 3.638926], [-0.884712, 1.461446, 4.01556], [0.879487, 7.476952, 13.085], [-0.71279, 3.564116, 12.982877], [-2.644162, 5.237922, 11.770917], [2.649578, 6.954512, 11.584039], [-2.624147, 3.039909, 11.024637], [-0.82157, 4.70632, 10.483786], [0.889733, 6.431512, 9.863893], [-0.864551, 2.523968, 9.374637], [-2.629365, 4.196697, 8.802905], [-0.867872, 5.834498, 8.294289], [0.884179, 7.572803, 7.681693], [-0.881319, 3.642981, 7.137093], [-2.632543, 5.323152, 6.605949], [-0.88548, 1.456883, 6.214363], [-2.633744, 3.038552, 5.118253], [-0.879852, 4.840105, 5.118258]]}}, {"cell": "Σ5(310) tilt boundary with one Te", "site": "in place of one Co, 0.1 Å from site 1, 10 neighbours at 2.47–2.68 Å and the next at 3.40", "energy_from_the_grain_eV": -0.72, "dft_version": "0.2.0", "k_mesh": [5, 4, 2], "energy_eV": -494480.4717123336, "stress_GPa": [[-1.7094, 0.0521, -0.0231], [0.0521, -0.644, -0.0484], [-0.0231, -0.0484, -1.8966]], "total_site_moment_bohr_magnetons": 184.14, "start_made_by": "relaxation in the learned potential PET-OMat", "start_angstrom": {"symbols": ["Co", "Co", "Co", "Co", "Co", "Co", "Co", "Co", "Co", "Co", "Co", "Co", "Co", "Co", "Co", "Co", "Co", "Co", "Co", "Co", "Co", "Co", "Co", "Co", "Co", "Co", "Co", "Co", "Co", "Co", "Co", "Co", "Co", "Co", "Co", "Co", "Co", "Co", "Co", "Co", "Co", "Co", "Co", "Co", "Co", "Co", "Co", "Co", "Co", "Co", "Co", "Co", "Co", "Co", "Co", "Co", "Co", "Co", "Co", "Co", "Co", "Co", "Co", "Co", "Co", "Co", "Co", "Co", "Co", "Co", "Co", "Co", "Co", "Co", "Co", "Co", "Co", "Co", "Co", "Co", "Te", "Co", "Co", "Co", "Co", "Co", "Co", "Co", "Co", "Co", "Co", "Co", "Co", "Co", "Co", "Co"], "cell": [[3.5138, 5.555806, 0.0], [-7.0276, 5.555806, 0.0], [0.0, 1.111161, 18.178242]], "positions": [[-2.681318, 10.824375, 14.21429], [-0.932976, 6.890083, 14.719617], [-2.656756, 8.614798, 15.144139], [-4.42422, 4.705117, 15.706248], [-6.130873, 6.419412, 16.33577], [-0.905777, 8.062081, 16.837223], [-2.634453, 9.725896, 17.398462], [-4.39485, 5.831799, 17.949597], [-2.645755, 6.401868, 0.336472], [-0.885645, 8.074655, 0.88643], [-2.63657, 9.745807, 1.448017], [-0.881598, 5.832137, 1.933916], [-2.637985, 7.558613, 2.550117], [-0.883357, 9.190951, 3.096782], [-6.156084, 5.326399, 3.63543], [-0.87906, 7.009014, 4.01362], [-2.593846, 7.40058, 13.09517], [-1.069622, 9.401868, 13.093195], [-2.680075, 10.834852, 11.977163], [-0.932689, 6.900383, 11.465229], [-2.655256, 8.621488, 11.048766], [-4.424823, 4.707621, 10.494562], [-2.657558, 6.411853, 9.875148], [-0.908693, 8.072982, 9.348156], [-2.63419, 9.734448, 8.778739], [-4.394504, 5.81717, 8.277817], [-2.644248, 7.549634, 7.664165], [-0.887155, 9.183686, 7.112614], [-6.152487, 5.315262, 6.586304], [-0.879379, 6.994741, 6.214683], [-2.638263, 8.581753, 5.111484], [-4.399449, 4.83081, 5.105248], [0.936387, 5.224368, 14.238028], [-4.399429, 6.9164, 14.560785], [0.919735, 3.07507, 15.154153], [-4.373706, 10.257975, 15.748231], [0.879144, 6.394119, 16.358297], [-4.384667, 8.04881, 16.812028], [0.885702, 4.169009, 17.397933], [2.645228, 5.84437, 17.942938], [-6.137005, 6.41134, 0.343161], [-4.38947, 8.075483, 0.873222], [0.879965, 4.194163, 1.438281], [-4.393538, 5.832312, 1.942247], [0.878906, 2.00955, 2.549333], [-4.393011, 9.195272, 3.092548], [0.880479, 5.324877, 3.627283], [-4.394501, 7.012417, 4.010087], [-6.201927, 7.440924, 13.094992], [-4.370147, 9.181808, 13.092955], [0.935631, 5.232893, 11.954009], [-4.399099, 6.926969, 11.625772], [0.919292, 3.081138, 11.038988], [-4.37341, 10.258573, 10.454942], [-6.130128, 6.430939, 9.851023], [-4.38454, 8.059214, 9.376631], [0.886788, 4.177757, 8.780459], [2.647719, 5.831173, 8.287893], [0.887973, 2.005262, 7.655373], [-4.3872, 9.185457, 7.130647], [0.879205, 5.316322, 6.601811], [-4.391826, 7.000282, 6.205287], [0.878967, 3.027524, 5.112885], [2.629082, 4.829671, 5.112681], [-2.644113, 5.221549, 14.209974], [2.693667, 6.948381, 14.750438], [-2.648971, 3.089906, 15.327698], [-0.861537, 4.687598, 15.709605], [-2.656132, 6.401908, 16.31321], [-0.861512, 2.516029, 16.858884], [-2.645442, 4.184708, 17.414803], [-0.888809, 5.835942, 17.933569], [0.874119, 6.417048, 0.336153], [-0.877578, 2.529032, 0.887543], [-2.638885, 4.19314, 1.460337], [2.636074, 5.840369, 1.932793], [0.876481, 7.562346, 2.55071], [-0.876622, 3.637362, 3.095634], [-2.635582, 5.323903, 3.64164], [-0.879114, 1.454741, 4.012448], [0.88764, 7.556821, 13.093476], [-0.711578, 3.87326, 13.096415], [-2.643929, 5.23019, 11.981657], [2.693124, 6.957945, 11.433483], [-2.650598, 3.096132, 10.861557], [-0.861557, 4.689011, 10.493201], [0.879052, 6.405492, 9.827418], [-0.859708, 2.529556, 9.327756], [-2.646308, 4.191132, 8.761541], [-0.891973, 5.819199, 8.298181], [0.875212, 7.56524, 7.664059], [-0.877435, 3.636667, 7.113635], [-2.637735, 5.31599, 6.569388], [-0.879906, 1.44757, 6.211232], [-2.636524, 3.029042, 5.111547], [-0.869932, 4.832009, 5.106046]]}, "relaxed_by_dft_angstrom": {"symbols": ["Co", "Co", "Co", "Co", "Co", "Co", "Co", "Co", "Co", "Co", "Co", "Co", "Co", "Co", "Co", "Co", "Co", "Co", "Co", "Co", "Co", "Co", "Co", "Co", "Co", "Co", "Co", "Co", "Co", "Co", "Co", "Co", "Co", "Co", "Co", "Co", "Co", "Co", "Co", "Co", "Co", "Co", "Co", "Co", "Co", "Co", "Co", "Co", "Co", "Co", "Co", "Co", "Co", "Co", "Co", "Co", "Co", "Co", "Co", "Co", "Co", "Co", "Co", "Co", "Co", "Co", "Co", "Co", "Co", "Co", "Co", "Co", "Co", "Co", "Co", "Co", "Co", "Co", "Co", "Co", "Te", "Co", "Co", "Co", "Co", "Co", "Co", "Co", "Co", "Co", "Co", "Co", "Co", "Co", "Co", "Co"], "cell": [[3.5138, 5.555806, 0.0], [-7.0276, 5.555806, 0.0], [0.0, 1.111161, 18.178242]], "positions": [[-2.689262, 10.840795, 14.215855], [-0.934738, 6.882367, 14.719959], [-2.648942, 8.619809, 15.136065], [-4.427678, 4.706014, 15.704285], [-6.132676, 6.426065, 16.341966], [-0.90679, 8.065486, 16.838907], [-2.635288, 9.723503, 17.397879], [-4.396893, 5.830208, 17.941513], [-2.645491, 6.401695, 0.334363], [-0.885228, 8.07383, 0.887463], [-2.635719, 9.746045, 1.448905], [-0.882659, 5.831067, 1.932716], [-2.63791, 7.558152, 2.552293], [-0.882887, 9.190389, 3.100282], [-6.154488, 5.324046, 3.634996], [-0.882478, 7.008037, 4.015955], [-2.604477, 7.368153, 13.095375], [-1.092462, 9.353241, 13.087503], [-2.687996, 10.850208, 11.975512], [-0.937286, 6.889968, 11.465364], [-2.648802, 8.623965, 11.056268], [-4.430735, 4.708958, 10.493087], [-2.660327, 6.406621, 9.869513], [-0.91219, 8.075367, 9.347553], [-2.636068, 9.730652, 8.779333], [-4.39771, 5.814902, 8.283141], [-2.644833, 7.545071, 7.665703], [-0.890909, 9.185214, 7.111417], [-6.152111, 5.316237, 6.588322], [-0.880566, 6.998108, 6.218618], [-2.63915, 8.584493, 5.108785], [-4.398397, 4.836053, 5.106118], [0.948369, 5.237084, 14.239242], [-4.400481, 6.927501, 14.576109], [0.91609, 3.08368, 15.14535], [-4.37238, 10.256478, 15.7486], [0.881041, 6.396753, 16.35595], [-4.381419, 8.051098, 16.813602], [0.88886, 4.170137, 17.398755], [2.646276, 5.844584, 17.94411], [-6.136471, 6.413339, 0.343679], [-4.388263, 8.074952, 0.877793], [0.879739, 4.192222, 1.442272], [-4.392109, 5.83105, 1.940906], [0.880715, 2.008854, 2.552681], [-4.392998, 9.195888, 3.096559], [0.879879, 5.324482, 3.626922], [-4.393273, 7.012747, 4.010321], [-6.189236, 7.436408, 13.09585], [-4.345539, 9.216056, 13.093252], [0.948375, 5.245406, 11.949224], [-4.399566, 6.936239, 11.61372], [0.917782, 3.088177, 11.049211], [-4.370477, 10.255831, 10.452708], [-6.129581, 6.437672, 9.844262], [-4.381024, 8.060793, 9.372285], [0.891135, 4.179299, 8.781821], [2.649072, 5.830494, 8.286935], [0.889041, 2.007531, 7.652792], [-4.385518, 9.186485, 7.124563], [0.879358, 5.314834, 6.602136], [-4.390825, 7.001455, 6.206645], [0.879845, 3.030679, 5.107898], [2.629347, 4.836138, 5.11265], [-2.651046, 5.212555, 14.207371], [2.694376, 6.960545, 14.759957], [-2.650074, 3.091532, 15.30585], [-0.859846, 4.682077, 15.70703], [-2.655881, 6.398579, 16.318331], [-0.861757, 2.52098, 16.867085], [-2.645984, 4.181105, 17.416165], [-0.887232, 5.833065, 17.92774], [0.873635, 6.414013, 0.335266], [-0.877575, 2.528438, 0.89003], [-2.639401, 4.190643, 1.454366], [2.636376, 5.839718, 1.934657], [0.875462, 7.562558, 2.554722], [-0.876934, 3.638277, 3.09929], [-2.635154, 5.319444, 3.638491], [-0.877683, 1.456469, 4.012702], [0.887403, 7.553907, 13.091233], [-0.711244, 3.83171, 13.092227], [-2.652601, 5.22021, 11.982948], [2.695878, 6.970368, 11.424195], [-2.652916, 3.098464, 10.87902], [-0.85908, 4.680974, 10.495605], [0.88101, 6.408332, 9.829372], [-0.858873, 2.532873, 9.319541], [-2.649168, 4.187805, 8.759999], [-0.890574, 5.814484, 8.305495], [0.872966, 7.564966, 7.66407], [-0.8767, 3.639812, 7.112473], [-2.637327, 5.309709, 6.581063], [-0.882485, 1.45443, 6.212635], [-2.638636, 3.030759, 5.105387], [-0.870582, 4.834927, 5.107372]]}}, {"cell": "clean Σ5(100) twist boundary", "dft_version": "0.2.0", "k_mesh": [4, 4, 2], "energy_eV": -513145.8008726877, "stress_GPa": [[2.1205, -0.0032, 0.052], [-0.0032, 2.1253, -0.1039], [0.052, -0.1039, 0.7762]], "total_site_moment_bohr_magnetons": 195.7, "start_made_by": "relaxation in the learned potential PET-OMat", "start_angstrom": {"symbols": ["Co", "Co", "Co", "Co", "Co", "Co", "Co", "Co", "Co", "Co", "Co", "Co", "Co", "Co", "Co", "Co", "Co", "Co", "Co", "Co", "Co", "Co", "Co", "Co", "Co", "Co", "Co", "Co", "Co", "Co", "Co", "Co", "Co", "Co", "Co", "Co", "Co", "Co", "Co", "Co", "Co", "Co", "Co", "Co", "Co", "Co", "Co", "Co", "Co", "Co", "Co", "Co", "Co", "Co", "Co", "Co", "Co", "Co", "Co", "Co", "Co", "Co", "Co", "Co", "Co", "Co", "Co", "Co", "Co", "Co", "Co", "Co", "Co", "Co", "Co", "Co", "Co", "Co", "Co", "Co", "Co", "Co", "Co", "Co", "Co", "Co", "Co", "Co", "Co", "Co", "Co", "Co", "Co", "Co", "Co", "Co", "Co", "Co", "Co", "Co"], "cell": [[7.453895, -2.484632, 0.0], [2.484632, 7.453895, 0.0], [0.041411, -0.082821, 18.012229]], "positions": [[7.555285, 2.411191, 14.566749], [2.457577, 2.412761, 14.564645], [2.53662, 4.83325, 14.547994], [4.999454, 2.428413, 14.39701], [7.508661, -0.006897, 14.579157], [8.761604, 3.664341, 16.238944], [3.777966, 3.635213, 16.248772], [6.243269, 1.19243, 16.242713], [1.264661, 1.160509, 16.253542], [1.291151, 3.660859, 16.351185], [2.486001, 7.464932, 0.010518], [7.440442, 0.000803, 0.009139], [7.444361, 2.511895, 0.010707], [2.500426, 2.479785, 0.010321], [2.503322, 4.995065, 0.011922], [1.223394, 1.243916, 1.786878], [1.245772, 3.738006, 1.681547], [8.720062, 3.747938, 1.788441], [3.739682, 3.717143, 1.787354], [6.204811, 1.275381, 1.787699], [2.422438, 2.496818, 3.469056], [2.486878, 4.914631, 3.468794], [2.488417, 7.46432, 3.637353], [7.458682, 0.075435, 3.467399], [7.521989, 2.493816, 3.467871], [2.769241, 5.7717, 12.472725], [7.165768, -0.792041, 12.474829], [6.664953, 2.788164, 12.49148], [8.703415, 1.23207, 12.642464], [3.291428, 2.215989, 12.460317], [6.980185, 1.015601, 10.80053], [1.482067, 2.015431, 10.790702], [8.460918, 2.968712, 10.796761], [2.963584, 3.974241, 10.785932], [7.464391, -2.47404, 10.688289], [8.698516, 1.25148, 9.016727], [3.215246, 2.239615, 9.018106], [2.741839, 5.705359, 9.016538], [7.203685, -0.715155, 9.016925], [6.733015, 2.747258, 9.015323], [2.964139, 3.974005, 7.240367], [4.972838, 2.495453, 7.345698], [6.980726, 1.01503, 7.238804], [1.48323, 2.018467, 7.239891], [8.462793, 2.970995, 7.239546], [7.170519, -0.787765, 5.558189], [6.658802, 2.782363, 5.558451], [8.699477, 1.253781, 5.389892], [3.285895, 2.209428, 5.559846], [2.773953, 5.778308, 5.559375], [2.586021, -0.073441, 14.566749], [7.426841, 4.897393, 14.564645], [5.021252, -0.136013, 14.547994], [2.514822, 7.397676, 14.39701], [5.024029, 4.962367, 14.579157], [3.792341, 1.17971, 16.238944], [6.262598, -1.33405, 16.248772], [3.758637, 6.161694, 16.242713], [6.233924, 3.645141, 16.253542], [6.260415, 6.145491, 16.351185], [4.970633, 2.495669, 0.010518], [4.95581, 4.970066, 0.009139], [2.475097, 0.027263, 0.010707], [7.469689, 4.964416, 0.010321], [4.987954, 0.025801, 0.011922], [6.192657, 3.728548, 1.786878], [6.215035, 6.222638, 1.681547], [3.750799, 1.263307, 1.788441], [6.224313, -1.25212, 1.787354], [3.720179, 6.244645, 1.787699], [7.391701, 4.98145, 3.469056], [4.97151, -0.054632, 3.468794], [4.973049, 2.495057, 3.637353], [4.97405, 5.044698, 3.467399], [2.552725, 0.009185, 3.467871], [5.253872, 0.802436, 12.472725], [4.681136, 4.177223, 12.474829], [1.69569, 0.303532, 12.49148], [3.734152, -1.252562, 12.642464], [8.260691, 4.700621, 12.460317], [4.495553, 5.984865, 10.80053], [6.451331, 4.500063, 10.790702], [3.491655, 0.48408, 10.796761], [5.448216, -0.995022, 10.785932], [4.979759, 2.495223, 10.688289], [3.729253, -1.233151, 9.016727], [8.184509, 4.724247, 9.018106], [5.226471, 0.736095, 9.016538], [4.719053, 4.254109, 9.016925], [1.763752, 0.262626, 9.015323], [5.448771, -0.995259, 7.240367], [7.45747, -2.473811, 7.345698], [4.496095, 5.984294, 7.238804], [6.452494, 4.503098, 7.239891], [3.49353, 0.486364, 7.239546], [4.685887, 4.181498, 5.558189], [1.689539, 0.297731, 5.558451], [3.730213, -1.230851, 5.389892], [8.255159, 4.69406, 5.559846], [5.258585, 0.809045, 5.559375]]}, "relaxed_by_dft_angstrom": {"symbols": ["Co", "Co", "Co", "Co", "Co", "Co", "Co", "Co", "Co", "Co", "Co", "Co", "Co", "Co", "Co", "Co", "Co", "Co", "Co", "Co", "Co", "Co", "Co", "Co", "Co", "Co", "Co", "Co", "Co", "Co", "Co", "Co", "Co", "Co", "Co", "Co", "Co", "Co", "Co", "Co", "Co", "Co", "Co", "Co", "Co", "Co", "Co", "Co", "Co", "Co", "Co", "Co", "Co", "Co", "Co", "Co", "Co", "Co", "Co", "Co", "Co", "Co", "Co", "Co", "Co", "Co", "Co", "Co", "Co", "Co", "Co", "Co", "Co", "Co", "Co", "Co", "Co", "Co", "Co", "Co", "Co", "Co", "Co", "Co", "Co", "Co", "Co", "Co", "Co", "Co", "Co", "Co", "Co", "Co", "Co", "Co", "Co", "Co", "Co", "Co"], "cell": [[7.453895, -2.484632, 0.0], [2.484632, 7.453895, 0.0], [0.041411, -0.082821, 18.012229]], "positions": [[7.574829, 2.418711, 14.557733], [2.432145, 2.408647, 14.555177], [2.541164, 4.8124, 14.54188], [4.997622, 2.438359, 14.390403], [7.501468, 0.018266, 14.568661], [8.760157, 3.667073, 16.238679], [3.775393, 3.638, 16.252567], [6.242209, 1.196888, 16.241998], [1.262055, 1.164891, 16.256473], [1.288668, 3.663792, 16.35432], [2.48478, 7.466717, 0.010639], [7.432556, 0.006865, 0.010212], [7.447611, 2.520779, 0.010316], [2.496038, 2.474037, 0.010935], [2.510206, 4.99364, 0.011153], [1.222444, 1.245851, 1.785334], [1.245297, 3.739597, 1.678866], [8.720533, 3.748169, 1.787261], [3.738557, 3.717602, 1.785328], [6.205424, 1.27712, 1.787202], [2.399749, 2.491655, 3.476951], [2.492056, 4.89271, 3.477289], [2.486952, 7.46588, 3.64385], [7.45224, 0.099365, 3.477366], [7.544876, 2.500732, 3.477572], [2.786984, 5.782823, 12.481741], [7.147217, -0.809918, 12.484297], [6.650999, 2.804309, 12.497594], [8.710272, 1.224636, 12.649071], [3.307243, 2.195138, 12.470813], [6.981502, 1.012804, 10.800795], [1.482753, 2.0117, 10.786907], [8.463848, 2.965188, 10.797476], [2.965526, 3.969527, 10.783001], [7.465246, -2.477787, 10.685154], [8.699212, 1.249433, 9.016606], [3.215365, 2.22967, 9.017033], [2.750897, 5.702629, 9.016929], [7.196454, -0.715217, 9.016311], [6.736006, 2.75362, 9.016092], [2.965117, 3.972084, 7.241911], [4.973826, 2.494118, 7.348379], [6.981194, 1.015268, 7.239984], [1.482923, 2.017292, 7.241917], [8.464552, 2.970443, 7.240043], [7.152775, -0.802818, 5.550295], [6.644372, 2.799658, 5.549956], [8.699845, 1.251672, 5.383395], [3.301175, 2.189917, 5.549879], [2.793218, 5.792469, 5.549673], [2.605566, -0.06592, 14.557733], [7.401409, 4.893279, 14.555177], [5.025795, -0.156864, 14.54188], [2.51299, 7.407622, 14.390403], [5.016837, 4.987529, 14.568661], [3.790894, 1.182442, 16.238679], [6.260024, -1.331263, 16.252567], [3.757577, 6.166151, 16.241998], [6.231318, 3.649522, 16.256473], [6.257931, 6.148423, 16.35432], [4.969412, 2.497453, 0.010639], [4.947925, 4.976129, 0.010212], [2.478348, 0.036147, 0.010316], [7.465301, 4.958669, 0.010935], [4.994838, 0.024376, 0.011153], [6.191707, 3.730483, 1.785334], [6.21456, 6.224229, 1.678866], [3.751269, 1.263538, 1.787261], [6.223189, -1.251661, 1.785328], [3.720792, 6.246383, 1.787202], [7.369012, 4.976286, 3.476951], [4.976688, -0.076554, 3.477289], [4.971583, 2.496616, 3.64385], [4.967609, 5.068629, 3.477366], [2.575613, 0.016101, 3.477572], [5.271616, 0.813559, 12.481741], [4.662586, 4.159346, 12.484297], [1.681735, 0.319677, 12.497594], [3.741009, -1.259995, 12.649071], [8.276506, 4.679769, 12.470813], [4.49687, 5.982068, 10.800795], [6.452016, 4.496331, 10.786907], [3.494584, 0.480557, 10.797476], [5.450158, -0.999736, 10.783001], [4.980614, 2.491477, 10.685154], [3.729948, -1.235199, 9.016606], [8.184628, 4.714302, 9.017033], [5.235528, 0.733366, 9.016929], [4.711823, 4.254047, 9.016311], [1.766742, 0.268989, 9.016092], [5.449749, -0.99718, 7.241911], [7.458458, -2.475146, 7.348379], [4.496562, 5.984532, 7.239984], [6.452186, 4.501924, 7.241917], [3.495288, 0.485811, 7.240043], [4.668143, 4.166445, 5.550295], [1.675108, 0.315026, 5.549956], [3.730581, -1.232959, 5.383395], [8.270438, 4.674549, 5.549879], [5.27785, 0.823206, 5.549673]]}}, {"cell": "Σ5(100) twist boundary with one Te", "site": "in place of one Co, 0.0 Å from site 5, 12 neighbours at 2.60–2.68 Å and the next at 3.43", "energy_from_the_grain_eV": -0.912, "dft_version": "0.2.0", "k_mesh": [4, 4, 2], "energy_eV": -515007.90634466097, "stress_GPa": [[0.5347, -0.0048, 0.0368], [-0.0048, 0.5414, -0.0766], [0.0368, -0.0766, -0.7603]], "total_site_moment_bohr_magnetons": 192.79, "start_made_by": "relaxation in the learned potential PET-OMat", "start_angstrom": {"symbols": ["Co", "Co", "Co", "Co", "Co", "Co", "Co", "Co", "Co", "Co", "Co", "Co", "Co", "Co", "Co", "Co", "Co", "Co", "Co", "Co", "Co", "Co", "Co", "Co", "Co", "Co", "Co", "Co", "Co", "Co", "Co", "Co", "Co", "Co", "Co", "Co", "Co", "Co", "Co", "Co", "Co", "Co", "Co", "Co", "Co", "Co", "Co", "Co", "Co", "Co", "Co", "Co", "Co", "Te", "Co", "Co", "Co", "Co", "Co", "Co", "Co", "Co", "Co", "Co", "Co", "Co", "Co", "Co", "Co", "Co", "Co", "Co", "Co", "Co", "Co", "Co", "Co", "Co", "Co", "Co", "Co", "Co", "Co", "Co", "Co", "Co", "Co", "Co", "Co", "Co", "Co", "Co", "Co", "Co", "Co", "Co", "Co", "Co", "Co", "Co"], "cell": [[7.453895, -2.484632, 0.0], [2.484632, 7.453895, 0.0], [0.041411, -0.082821, 18.012229]], "positions": [[7.5733, 2.446953, 14.578919], [2.43882, 2.3663, 14.57948], [2.553674, 4.672381, 14.500035], [4.998042, 2.446652, 14.403845], [7.503801, 0.136467, 14.536648], [8.711052, 3.625864, 16.321747], [3.768636, 3.618459, 16.290002], [6.256184, 1.217974, 16.273658], [1.314639, 1.205743, 16.344618], [1.294761, 3.664803, 16.376517], [2.487028, 7.468465, 0.035609], [7.438805, 0.020456, 0.04233], [7.452884, 2.528937, 0.037564], [2.49725, 2.468912, 0.041077], [2.509446, 4.983996, 0.042559], [1.223939, 1.24458, 1.802303], [1.247943, 3.741477, 1.706925], [8.723785, 3.751423, 1.805489], [3.745118, 3.720286, 1.812818], [6.205161, 1.27795, 1.815215], [2.400799, 2.491373, 3.489014], [2.494742, 4.894892, 3.49079], [2.488212, 7.468178, 3.653308], [7.456117, 0.099291, 3.489282], [7.548235, 2.503354, 3.490975], [2.769849, 5.716424, 12.397824], [7.149999, -0.742982, 12.414398], [6.655052, 2.787642, 12.498885], [8.703783, 1.227954, 12.624026], [3.306329, 2.2299, 12.47464], [6.966816, 1.017725, 10.783318], [1.491096, 2.028624, 10.763747], [8.449188, 2.9587, 10.768951], [2.975594, 3.974274, 10.763427], [7.464944, -2.470415, 10.685466], [8.697055, 1.25502, 9.002751], [3.218865, 2.233819, 8.998424], [2.749583, 5.709934, 9.009482], [7.194643, -0.708436, 9.008557], [6.727919, 2.761996, 8.997244], [2.962511, 3.979842, 7.239158], [4.972593, 2.500871, 7.339274], [6.981137, 1.020351, 7.23622], [1.480879, 2.022909, 7.239805], [8.463585, 2.976985, 7.238854], [7.150327, -0.799344, 5.554972], [6.643495, 2.807585, 5.553734], [8.699315, 1.25751, 5.389105], [3.300744, 2.195498, 5.554805], [2.793034, 5.800637, 5.554709], [2.736762, -0.061436, 14.53127], [7.277033, 4.892313, 14.511229], [5.058267, -0.146827, 14.562967], [2.512489, 7.397725, 14.353108], [4.982643, 4.986746, 14.59368], [3.816089, 1.173983, 16.276556], [6.222454, -1.278466, 16.335183], [3.802405, 6.117703, 16.329096], [6.216258, 3.662041, 16.287622], [6.262309, 6.148402, 16.377737], [4.973817, 2.499181, 0.044756], [4.944787, 4.979114, 0.038667], [2.493753, 0.033282, 0.042923], [7.457897, 4.962824, 0.042677], [5.005318, 0.023505, 0.039948], [6.195874, 3.728217, 1.812198], [6.217763, 6.22554, 1.707015], [3.75332, 1.268414, 1.815679], [6.227973, -1.250905, 1.802903], [3.721285, 6.248394, 1.805112], [7.372094, 4.978224, 3.489796], [4.981085, -0.075751, 3.49029], [4.973087, 2.499352, 3.657879], [4.969672, 5.07041, 3.489205], [2.576749, 0.01649, 3.490225], [5.246275, 0.82007, 12.484942], [4.687898, 4.169249, 12.485749], [1.749441, 0.316954, 12.42554], [3.740173, -1.252217, 12.624425], [8.211956, 4.696601, 12.390417], [4.506659, 5.97841, 10.77719], [6.450144, 4.49135, 10.767763], [3.492256, 0.500246, 10.78109], [5.436211, -0.980366, 10.755857], [4.978875, 2.498122, 10.679778], [3.727233, -1.227549, 9.003063], [8.183166, 4.721307, 9.009046], [5.235521, 0.746065, 8.99823], [4.708015, 4.255252, 8.997952], [1.765044, 0.276263, 9.008879], [5.448779, -0.991131, 7.240339], [7.457749, -2.46852, 7.350161], [4.494865, 5.991809, 7.238168], [6.452069, 4.509686, 7.239168], [3.492306, 0.490835, 7.236196], [4.665832, 4.172785, 5.555008], [1.671907, 0.322817, 5.553178], [3.729917, -1.227467, 5.388733], [8.272302, 4.679599, 5.555784], [5.277699, 0.828947, 5.554165]]}, "relaxed_by_dft_angstrom": {"symbols": ["Co", "Co", "Co", "Co", "Co", "Co", "Co", "Co", "Co", "Co", "Co", "Co", "Co", "Co", "Co", "Co", "Co", "Co", "Co", "Co", "Co", "Co", "Co", "Co", "Co", "Co", "Co", "Co", "Co", "Co", "Co", "Co", "Co", "Co", "Co", "Co", "Co", "Co", "Co", "Co", "Co", "Co", "Co", "Co", "Co", "Co", "Co", "Co", "Co", "Co", "Co", "Co", "Co", "Te", "Co", "Co", "Co", "Co", "Co", "Co", "Co", "Co", "Co", "Co", "Co", "Co", "Co", "Co", "Co", "Co", "Co", "Co", "Co", "Co", "Co", "Co", "Co", "Co", "Co", "Co", "Co", "Co", "Co", "Co", "Co", "Co", "Co", "Co", "Co", "Co", "Co", "Co", "Co", "Co", "Co", "Co", "Co", "Co", "Co", "Co"], "cell": [[7.453895, -2.484632, 0.0], [2.484632, 7.453895, 0.0], [0.041411, -0.082821, 18.012229]], "positions": [[7.565792, 2.439027, 14.588241], [2.439113, 2.386174, 14.578553], [2.562898, 4.711706, 14.513292], [4.99971, 2.441021, 14.389912], [7.489223, 0.114424, 14.545749], [8.713584, 3.631876, 16.319146], [3.771742, 3.625229, 16.286012], [6.249321, 1.212257, 16.276468], [1.311122, 1.200065, 16.332472], [1.292594, 3.664059, 16.371905], [2.487291, 7.470447, 0.04703], [7.439305, 0.018501, 0.038998], [7.451855, 2.524465, 0.04307], [2.4957, 2.474306, 0.044415], [2.506839, 4.985867, 0.043724], [1.222642, 1.24831, 1.803859], [1.246508, 3.742076, 1.704924], [8.723739, 3.751549, 1.805687], [3.742186, 3.72176, 1.807902], [6.205969, 1.279103, 1.809432], [2.407031, 2.497049, 3.485995], [2.49449, 4.901431, 3.489191], [2.48939, 7.468281, 3.66043], [7.454087, 0.09734, 3.489023], [7.540716, 2.502634, 3.48655], [2.749438, 5.72091, 12.388165], [7.175454, -0.749712, 12.410986], [6.669177, 2.787354, 12.501868], [8.701183, 1.234745, 12.629565], [3.293696, 2.225963, 12.475185], [6.970026, 1.021025, 10.78469], [1.491948, 2.023733, 10.767841], [8.450164, 2.964035, 10.768285], [2.976323, 3.967965, 10.765108], [7.464508, -2.468708, 10.663428], [8.698323, 1.253102, 9.003314], [3.222664, 2.236221, 9.001873], [2.749886, 5.706671, 9.006115], [7.19693, -0.709013, 9.005376], [6.725813, 2.755903, 8.999922], [2.963688, 3.975137, 7.240044], [4.973201, 2.498841, 7.33268], [6.981893, 1.020567, 7.237019], [1.483911, 2.020351, 7.237486], [8.462328, 2.975662, 7.238054], [7.159463, -0.795347, 5.558826], [6.65047, 2.802756, 5.555228], [8.700376, 1.256459, 5.385802], [3.295257, 2.194831, 5.555311], [2.784576, 5.79213, 5.560009], [2.70745, -0.045446, 14.539315], [7.306182, 4.879817, 14.525339], [5.045791, -0.141817, 14.565088], [2.513317, 7.387961, 14.364633], [4.995132, 4.985515, 14.598497], [3.808457, 1.182003, 16.275231], [6.228787, -1.283326, 16.322979], [3.796421, 6.119186, 16.326134], [6.219908, 3.659065, 16.288356], [6.261413, 6.152103, 16.371407], [4.97258, 2.501168, 0.041576], [4.949061, 4.981201, 0.043549], [2.490991, 0.034252, 0.041363], [7.458505, 4.967023, 0.040988], [4.999363, 0.024477, 0.043754], [6.195284, 3.73209, 1.807586], [6.216819, 6.227333, 1.704916], [3.752888, 1.268036, 1.809679], [6.225583, -1.250151, 1.804477], [3.722076, 6.25129, 1.805121], [7.376029, 4.979598, 3.488941], [4.977433, -0.067377, 3.486761], [4.974086, 2.499739, 3.660623], [4.971492, 5.066849, 3.485932], [2.572083, 0.020253, 3.489272], [5.24842, 0.804852, 12.483129], [4.685556, 4.182605, 12.490451], [1.746851, 0.291829, 12.417809], [3.737647, -1.25137, 12.630041], [8.218372, 4.717237, 12.386403], [4.5029, 5.977145, 10.776163], [6.445909, 4.491748, 10.772935], [3.498487, 0.498247, 10.778893], [5.442482, -0.982929, 10.760002], [4.979821, 2.497146, 10.686894], [3.729394, -1.230352, 9.003555], [8.182855, 4.720802, 9.006335], [5.232795, 0.747002, 9.001165], [4.713819, 4.250424, 9.001057], [1.767107, 0.273819, 9.004825], [5.450447, -0.991393, 7.238825], [7.45801, -2.470737, 7.348342], [4.495087, 5.986859, 7.236788], [6.450635, 4.507094, 7.239088], [3.49608, 0.488638, 7.237662], [4.668031, 4.17631, 5.554564], [1.679057, 0.310759, 5.559415], [3.731039, -1.228558, 5.385773], [8.266497, 4.685948, 5.55961], [5.276208, 0.821273, 5.555644]]}}, {"cell": "Σ5(100) twist boundary with one Te", "site": "in place of one Co, 0.1 Å from site 3, 10 neighbours at 2.46–2.75 Å and the next at 3.38", "energy_from_the_grain_eV": -0.883, "dft_version": "0.2.0", "k_mesh": [4, 4, 2], "energy_eV": -515007.8681572914, "stress_GPa": [[0.4918, -0.0543, -0.2616], [-0.0543, 0.7313, 0.167], [-0.2616, 0.167, -0.9867]], "total_site_moment_bohr_magnetons": 192.64, "start_made_by": "relaxation in the learned potential PET-OMat", "start_angstrom": {"symbols": ["Co", "Co", "Co", "Co", "Co", "Co", "Co", "Co", "Co", "Co", "Co", "Co", "Co", "Co", "Co", "Co", "Co", "Co", "Co", "Co", "Co", "Co", "Co", "Co", "Co", "Co", "Co", "Co", "Co", "Co", "Co", "Co", "Co", "Co", "Co", "Co", "Co", "Co", "Co", "Co", "Co", "Co", "Co", "Co", "Co", "Co", "Co", "Co", "Co", "Co", "Te", "Co", "Co", "Co", "Co", "Co", "Co", "Co", "Co", "Co", "Co", "Co", "Co", "Co", "Co", "Co", "Co", "Co", "Co", "Co", "Co", "Co", "Co", "Co", "Co", "Co", "Co", "Co", "Co", "Co", "Co", "Co", "Co", "Co", "Co", "Co", "Co", "Co", "Co", "Co", "Co", "Co", "Co", "Co", "Co", "Co", "Co", "Co", "Co", "Co"], "cell": [[7.453895, -2.484632, 0.0], [2.484632, 7.453895, 0.0], [0.041411, -0.082821, 18.012229]], "positions": [[7.620664, 2.273772, 14.576788], [2.559399, 2.39214, 14.565853], [2.63353, 4.736796, 14.492625], [5.077516, 2.270201, 14.436533], [7.681617, -0.133026, 14.589885], [8.823493, 3.535076, 16.252795], [3.85356, 3.505828, 16.306331], [6.345741, 1.012276, 16.24866], [1.317978, 1.082889, 16.370989], [1.388312, 3.560096, 16.373081], [2.557941, 7.318202, 0.042035], [7.5269, -0.118166, 0.04911], [7.540299, 2.365758, 0.05108], [2.584049, 2.339544, 0.043284], [2.592565, 4.864265, 0.042346], [1.308899, 1.094034, 1.764677], [1.345914, 3.612125, 1.729067], [8.806741, 3.595717, 1.837835], [3.816298, 3.582301, 1.794604], [6.278358, 1.12965, 1.83593], [2.474139, 2.329777, 3.478483], [2.614286, 4.748019, 3.561081], [2.523554, 7.370028, 3.641344], [7.572722, -0.062633, 3.458073], [7.595008, 2.356966, 3.490604], [2.660631, 5.883163, 12.452745], [7.026443, -0.616024, 12.453189], [6.596034, 3.016821, 12.586274], [8.638884, 1.306965, 12.628888], [3.22436, 2.391248, 12.407204], [6.891436, 1.184545, 10.802401], [1.39464, 2.164047, 10.738547], [8.364006, 3.114429, 10.797079], [2.868456, 4.123378, 10.720647], [7.387717, -2.316606, 10.681894], [8.602268, 1.407251, 8.997768], [3.144004, 2.375086, 9.005286], [2.663225, 5.865794, 9.005483], [7.11299, -0.556761, 8.997816], [6.655185, 2.898973, 8.997622], [2.877838, 4.125884, 7.276089], [4.912346, 2.652293, 7.32922], [6.891525, 1.170574, 7.21041], [1.40301, 2.157157, 7.253753], [8.372892, 3.117174, 7.217567], [7.049427, -0.650666, 5.561935], [6.581145, 2.982911, 5.484591], [8.63535, 1.332222, 5.404599], [3.232053, 2.376194, 5.590396], [2.689286, 5.918507, 5.562118], [2.656373, -0.20818, 14.518064], [7.442523, 4.69918, 14.577404], [5.343732, -0.372793, 14.397009], [2.378934, 7.364519, 14.359342], [5.117007, 4.665613, 14.594614], [3.930019, 1.06555, 16.302489], [6.344027, -1.466301, 16.32546], [3.79338, 5.970192, 16.307522], [6.318492, 3.463803, 16.344693], [6.394794, 5.947674, 16.395342], [5.049006, 2.331013, 0.04109], [5.033918, 4.837362, 0.044423], [2.57423, -0.117926, 0.031942], [7.545459, 4.810008, 0.04896], [5.086915, -0.122611, 0.043053], [6.275178, 3.578434, 1.781745], [6.312672, 6.096201, 1.713672], [3.832613, 1.110385, 1.824906], [6.300925, -1.386904, 1.798669], [3.798904, 6.098761, 1.82221], [7.441191, 4.819191, 3.479686], [5.093538, -0.221893, 3.560287], [5.002396, 2.399054, 3.641748], [5.085446, 4.911248, 3.457062], [2.624572, -0.127734, 3.485461], [5.172225, 0.956415, 12.445548], [4.551454, 4.320117, 12.446353], [1.536804, 0.533877, 12.459615], [3.744709, -1.212124, 12.526162], [8.215585, 4.870203, 12.434327], [4.399493, 6.133777, 10.805665], [6.377391, 4.626153, 10.741075], [3.400659, 0.631599, 10.795585], [5.368481, -0.844837, 10.712547], [4.919857, 2.65439, 10.69096], [3.631843, -1.084079, 9.009341], [8.109939, 4.855647, 8.995793], [5.148727, 0.89941, 9.005819], [4.628324, 4.406338, 9.006199], [1.685565, 0.416961, 9.009747], [5.359532, -0.84287, 7.27715], [7.399911, -2.316773, 7.330645], [4.407583, 6.139479, 7.216385], [6.369778, 4.642519, 7.25179], [3.402026, 0.632697, 7.224845], [4.563943, 4.320018, 5.560732], [1.615914, 0.498966, 5.484414], [3.661977, -1.150478, 5.404399], [8.200652, 4.86201, 5.590215], [5.170942, 0.946302, 5.562237]]}, "relaxed_by_dft_angstrom": {"symbols": ["Co", "Co", "Co", "Co", "Co", "Co", "Co", "Co", "Co", "Co", "Co", "Co", "Co", "Co", "Co", "Co", "Co", "Co", "Co", "Co", "Co", "Co", "Co", "Co", "Co", "Co", "Co", "Co", "Co", "Co", "Co", "Co", "Co", "Co", "Co", "Co", "Co", "Co", "Co", "Co", "Co", "Co", "Co", "Co", "Co", "Co", "Co", "Co", "Co", "Co", "Te", "Co", "Co", "Co", "Co", "Co", "Co", "Co", "Co", "Co", "Co", "Co", "Co", "Co", "Co", "Co", "Co", "Co", "Co", "Co", "Co", "Co", "Co", "Co", "Co", "Co", "Co", "Co", "Co", "Co", "Co", "Co", "Co", "Co", "Co", "Co", "Co", "Co", "Co", "Co", "Co", "Co", "Co", "Co", "Co", "Co", "Co", "Co", "Co", "Co"], "cell": [[7.453895, -2.484632, 0.0], [2.484632, 7.453895, 0.0], [0.041411, -0.082821, 18.012229]], "positions": [[7.602421, 2.282968, 14.592659], [2.571681, 2.413501, 14.580368], [2.616766, 4.76605, 14.502396], [5.081171, 2.290608, 14.434375], [7.688443, -0.126946, 14.60287], [8.814982, 3.55336, 16.260388], [3.849308, 3.520814, 16.307838], [6.339539, 1.025719, 16.254151], [1.319767, 1.103269, 16.366895], [1.382789, 3.57774, 16.389415], [2.550932, 7.336852, 0.04202], [7.524474, -0.10355, 0.051245], [7.530214, 2.377737, 0.054468], [2.586702, 2.352754, 0.043401], [2.585939, 4.882628, 0.045407], [1.298764, 1.11505, 1.767519], [1.338387, 3.629296, 1.719322], [8.795701, 3.617344, 1.83909], [3.807946, 3.598395, 1.793912], [6.271596, 1.14696, 1.834115], [2.466395, 2.345845, 3.484964], [2.600835, 4.76995, 3.548512], [2.516609, 7.399874, 3.646283], [7.565665, -0.041949, 3.457584], [7.576736, 2.369895, 3.480067], [2.661211, 5.871188, 12.441942], [7.039914, -0.628657, 12.469444], [6.600482, 2.976844, 12.57707], [8.650986, 1.309172, 12.634769], [3.226499, 2.384102, 12.412322], [6.892883, 1.169828, 10.807474], [1.394161, 2.156858, 10.744514], [8.374849, 3.095431, 10.798286], [2.881153, 4.105208, 10.724292], [7.388465, -2.333681, 10.672905], [8.61072, 1.385159, 8.997023], [3.152435, 2.365092, 9.002], [2.662856, 5.848368, 9.003591], [7.121321, -0.568651, 8.998861], [6.662717, 2.880868, 8.99774], [2.88596, 4.105655, 7.274068], [4.919875, 2.63281, 7.331058], [6.901608, 1.15086, 7.205125], [1.409719, 2.141663, 7.252297], [8.381557, 3.097565, 7.21599], [7.059193, -0.664385, 5.556571], [6.593505, 2.956222, 5.49467], [8.654463, 1.313102, 5.398471], [3.241262, 2.358879, 5.589778], [2.687805, 5.897343, 5.568959], [2.64175, -0.192485, 14.516418], [7.445991, 4.714971, 14.576405], [5.335719, -0.34991, 14.412492], [2.378097, 7.373698, 14.36863], [5.116787, 4.674961, 14.61498], [3.92304, 1.073342, 16.291111], [6.341087, -1.457023, 16.324295], [3.790053, 5.995393, 16.297399], [6.311221, 3.474165, 16.349045], [6.380909, 5.959547, 16.402812], [5.039542, 2.350241, 0.043756], [5.027862, 4.853922, 0.044201], [2.564543, -0.107076, 0.039676], [7.541528, 4.826407, 0.052786], [5.077224, -0.104288, 0.041815], [6.263773, 3.599326, 1.778821], [6.304426, 6.112811, 1.708791], [3.825804, 1.128182, 1.829675], [6.292259, -1.370984, 1.79369], [3.789174, 6.120489, 1.82586], [7.435754, 4.832778, 3.486767], [5.082704, -0.201184, 3.549125], [4.998051, 2.427981, 3.644421], [5.081183, 4.929545, 3.457115], [2.606906, -0.114523, 3.480563], [5.152459, 0.927679, 12.432241], [4.564384, 4.31793, 12.459091], [1.560338, 0.495625, 12.418624], [3.737172, -1.222919, 12.505701], [8.208537, 4.867162, 12.431861], [4.406685, 6.109225, 10.788419], [6.386099, 4.60931, 10.744017], [3.408401, 0.626604, 10.77576], [5.375199, -0.857556, 10.711686], [4.91918, 2.643805, 10.684368], [3.642064, -1.107126, 9.005414], [8.120112, 4.840573, 8.997314], [5.155234, 0.886305, 9.003042], [4.636336, 4.390751, 9.000677], [1.691561, 0.401451, 9.00568], [5.371213, -0.861954, 7.276764], [7.403856, -2.336878, 7.336142], [4.41574, 6.119676, 7.21234], [6.377025, 4.623703, 7.250479], [3.412325, 0.613864, 7.226378], [4.570186, 4.306682, 5.553557], [1.627454, 0.471083, 5.498941], [3.681422, -1.171261, 5.403252], [8.208945, 4.847619, 5.591548], [5.16752, 0.923115, 5.568585]]}}], "run_times": ["r²SCAN equation of state in the DFT code (1 atoms): 20 s on 16 vCPUs (Intel Xeon).", "vibrations with the learned potential PET-OMat (108 atoms): 93 s on 16 vCPUs (AMD EPYC).", "search for sites, and vibrations, with the learned potential PET-OMat, 4 runs (88 to 108 atoms): 130 to 275 s each on 16 vCPUs (AMD EPYC, Intel Xeon).", "r²SCAN relaxation, 2 runs (108 atoms): 507 to 853 s each on 16 vCPUs (AMD EPYC).", "search for the boundary's structure with the learned potential PET-OMat, 3 runs (88 to 100 atoms): 51 to 63 s each on 16 vCPUs (AMD EPYC).", "r²SCAN relaxation, 11 runs (88 to 100 atoms): 666 to 5,290 s each on 60 vCPUs (AMD EPYC, Intel Xeon)."]}